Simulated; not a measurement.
{"series": "On fluorides and fluorinated surfaces, a metal atom takes as many NMe₂ as its valence", "what_changes": "the surface", "about": "These values are gathered from the members' own records, and the series may have further members that aren't given here. A pair of members is compared in the methods that have both. The methods disagree on it if two put it in opposite orders, each by more than any stated margin, and it's otherwise too close to tell if one is within that margin. Signs are counted likewise. A percentage is null where the mean size is within the margin. Agreement between methods doesn't show that they're right.", "quantities": [{"quantity": "the energy to take up the last ligand from its acid, in eV", "methods_and_checks": ["A model of a step in thermal atomic layer etching. Materials and reagents are varied systematically, so this pair needn't be a known or workable etch. Each value is the energy of its equation's right side less the left, so a large positive one is a very unfavourable step. What isn't in square brackets is a gas. Each gas is the one written molecule, though some would condense or form dimers, as those of Al and Ga do strongly. Plane-wave PAW DFT, with no zero-point terms. Learned potentials proposed the structures, r²SCAN+rVV10 converged them, and any other method is a single point on those. RPBE has no dispersion term, so can put a state that dispersion binds, as it does a large adsorbed molecule, far too high. This sort missed our check against the temperatures at which chlorosilanes and TiCl₄ begin to etch fluoride powders, which tests only an order. Over 17 cases, the energy of an atom's whole removal from one flat face in r²SCAN+rVV10 put 28 of 38 like pairs (74%) in the measured order, where the mark was 75% and chance gives 50%. Those cases rest on seven slabs, and no other ligand or sort of surface was tested. With two or more ligands on the atom, one search alone can miss a far lower form. "], "members": [{"member": "BaF₂(111)", "note": "[Ba with 1 NMe₂] + HNMe₂ → [Ba with 2 NMe₂] + HF. With 1 NMe₂, a ligand is mainly bonded to a neighbouring Ba atom. NMe₂ is dimethylamide.", "r²SCAN+rVV10": 2.14, "HSE06-D3(BJ)": 2.08, "rev-vdW-DF2": 2.15, "RPBE": 2.75, "ωB97M-V": 2.14}, {"member": "CaF₂(111)", "note": "[Ca with 1 NMe₂] + HNMe₂ → [Ca with 2 NMe₂] + HF. NMe₂ is dimethylamide. By a learned potential, the surface with 2 NMe₂ on its Ca atom and 2 F fewer is metastable by about 1.0 eV.", "r²SCAN+rVV10": 2.17, "HSE06-D3(BJ)": 2.06, "rev-vdW-DF2": 2.17, "RPBE": 2.75, "ωB97M-V": 2.18}, {"member": "CdF₂(111)", "note": "[Cd with 1 NMe₂] + HNMe₂ → [Cd with 2 NMe₂] + HF. NMe₂ is dimethylamide. By a learned potential, the surface with 2 NMe₂ on its Cd atom and 2 F fewer is metastable by about 2.3 eV.", "r²SCAN+rVV10": 1.14, "HSE06-D3(BJ)": 1.04, "rev-vdW-DF2": 1.01, "RPBE": 1.61}, {"member": "GaF₃(01-12) at its fivefold site", "note": "[Ga with 2 NMe₂] + HNMe₂ → [Ga with 3 NMe₂] + HF. With 2 NMe₂, the Ga atom has moved 3.9 Å from its site, and is already partly removed. With 3 NMe₂, the Ga atom has moved 3.8 Å from its site, and is already partly removed. NMe₂ is dimethylamide. By a learned potential, the surface with 2 NMe₂ on its Ga atom and 2 F fewer is metastable by about 2.4 eV.", "r²SCAN+rVV10": 0.33, "HSE06-D3(BJ)": 0.3, "rev-vdW-DF2": 0.28, "RPBE": 1.11, "ωB97M-V": 0.23}, {"member": "GaF₃(01-12) at its sixfold site", "note": "[Ga with 2 NMe₂] + HNMe₂ → [Ga with 3 NMe₂] + HF. With 2 NMe₂, the Ga atom has moved 3.2 Å from its site, and is already partly removed. With 3 NMe₂, the Ga atom has moved 3.3 Å from its site, and is already partly removed. NMe₂ is dimethylamide. By a learned potential, the surface with 2 NMe₂ on its Ga atom and 2 F fewer is metastable by about 1.8 eV.", "r²SCAN+rVV10": 0.3, "HSE06-D3(BJ)": 0.29, "rev-vdW-DF2": 0.31, "RPBE": 1.29, "ωB97M-V": 0.23}, {"member": "GaF₃(01-12) with one added GaF₃ unit", "note": "[Ga with 2 NMe₂] + HNMe₂ → [Ga with 3 NMe₂] + HF. NMe₂ is dimethylamide. By a learned potential, the surface with 2 NMe₂ on its Ga atom and 2 F fewer is metastable by about 0.4 eV.", "r²SCAN+rVV10": 0.96, "HSE06-D3(BJ)": 0.84, "rev-vdW-DF2": 0.84, "RPBE": 1.21}, {"member": "GaN(0001), with three F for every four top Ga atoms", "note": "[Ga with 2 NMe₂] + HNMe₂ → [Ga with 3 NMe₂] + HF. With 2 NMe₂, 6 of the surface's own F have gone to new sites, and that state's energy includes this, on which the methods can differ much. With 3 NMe₂, the Ga atom has moved 4.2 Å from its site, and is already partly removed, with no bond left to the N of the crystal. NMe₂ is dimethylamide. By a learned potential, the surface with 3 NMe₂ on its Ga atom and 3 F fewer is metastable by about 2.8 eV. Its own record lists a doubt.", "r²SCAN+rVV10": 1.85, "HSE06-D3(BJ)": 1.56, "rev-vdW-DF2": 1.86, "RPBE": 2.46, "ωB97M-V": 1.63}, {"member": "HfF₄(-111)", "note": "[Hf with 3 NMe₂] + HNMe₂ → [Hf with 4 NMe₂] + HF. NMe₂ is dimethylamide. By a learned potential, the surface with 3 NMe₂ on its Hf atom and 3 F fewer is metastable by about 0.6 eV. This slab ends otherwise than ZrF₄'s of the same face, with two terminal F on the site for one, so their difference isn't the element's.", "r²SCAN+rVV10": 2.29, "HSE06-D3(BJ)": 2.3, "rev-vdW-DF2": 2.34, "RPBE": 3.44, "ωB97M-V": 2.19}, {"member": "HfF₄(100)", "note": "[Hf with 3 NMe₂] + HNMe₂ → [Hf with 4 NMe₂] + HF. With 3 NMe₂, the Hf atom has moved 2.7 Å from its site, and is already partly removed. With 4 NMe₂, the Hf atom has moved 2.7 Å from its site, and is already partly removed. NMe₂ is dimethylamide. By a learned potential, the surface with 3 NMe₂ on its Hf atom and 3 F fewer is metastable by about 0.6 eV.", "r²SCAN+rVV10": 1.2, "HSE06-D3(BJ)": 1.13, "rev-vdW-DF2": 1.19, "RPBE": 1.87, "ωB97M-V": 1.13}, {"member": "HfF₄(100) with one added HfF₄ unit", "note": "[Hf with 3 NMe₂] + HNMe₂ → [Hf with 4 NMe₂] + HF. It starts from a rebuilt surface, 0.09 eV below the prepared one in r²SCAN+rVV10, in which the Hf atom has 6 F as neighbours. HSE06-D3(BJ), rev-vdW-DF2 and above all RPBE put the prepared surface below the rebuilt one, which shifts their values wherever only one side is rebuilt. With 3 NMe₂, the Hf atom has moved 2.3 Å from its place in the rebuilt surface, and is already partly removed. With 4 NMe₂, the Hf atom has moved 2.8 Å from its place in the rebuilt surface, and is already partly removed. NMe₂ is dimethylamide.", "r²SCAN+rVV10": 1.41, "HSE06-D3(BJ)": 1.31, "rev-vdW-DF2": 1.36, "ωB97M-V": 1.38}, {"member": "InF₃(01-12)", "note": "[In with 2 NMe₂] + HNMe₂ → [In with 3 NMe₂] + HF. With 3 NMe₂, the In atom has moved 2.3 Å from its site, and is already partly removed. NMe₂ is dimethylamide. By a learned potential, the surface with 3 NMe₂ on its In atom and 3 F fewer is metastable by about 1.0 eV.", "r²SCAN+rVV10": 0.98, "HSE06-D3(BJ)": 0.91, "rev-vdW-DF2": 0.6, "RPBE": 0.92}, {"member": "LaF₃(0001)", "note": "[La with 2 NMe₂] + HNMe₂ → [La with 3 NMe₂] + HF. NMe₂ is dimethylamide. By a learned potential, the surface with 2 NMe₂ on its La atom and 2 F fewer is metastable by about 0.5 eV.", "r²SCAN+rVV10": 2.18, "HSE06-D3(BJ)": 2.06, "rev-vdW-DF2": 2.16, "RPBE": 2.91, "ωB97M-V": 2.16}, {"member": "LiF(100)", "note": "[surface] + HNMe₂ → [Li with 1 NMe₂] + HF. NMe₂ is dimethylamide.", "r²SCAN+rVV10": 2.99, "HSE06-D3(BJ)": 2.78, "rev-vdW-DF2": 2.9, "RPBE": 3.16, "ωB97M-V": 2.94}, {"member": "MgF₂(110)", "note": "[Mg with 1 NMe₂] + HNMe₂ → [Mg with 2 NMe₂] + HF. With 2 NMe₂, the Mg atom has moved 3.4 Å from its site, and is already partly removed. NMe₂ is dimethylamide. By a learned potential, the surface with 2 NMe₂ on its Mg atom and 2 F fewer is metastable by about 0.8 eV.", "r²SCAN+rVV10": 2.63, "HSE06-D3(BJ)": 2.43, "rev-vdW-DF2": 2.44, "RPBE": 2.62, "ωB97M-V": 2.54}, {"member": "NiF₂(110)", "note": "[Ni with 1 NMe₂] + HNMe₂ → [Ni with 2 NMe₂] + HF. With 2 NMe₂, the Ni atom has moved 3.2 Å from its site, and is already partly removed. NMe₂ is dimethylamide. HSE06-D3(BJ), RPBE and rev-vdW-DF2 are less sure here. Its own record lists a doubt.", "r²SCAN+rVV10": 1.46, "HSE06-D3(BJ)": 1.42, "rev-vdW-DF2": 0.94, "RPBE": 1.31}, {"member": "ScF₃(100) at its fivefold site", "note": "[Sc with 2 NMe₂] + HNMe₂ → [Sc with 3 NMe₂] + HF. With 3 NMe₂, the Sc atom has moved 3.3 Å from its site, and is already partly removed. NMe₂ is dimethylamide. By a learned potential, the surface with 2 NMe₂ on its Sc atom and 2 F fewer is metastable by about 0.5 eV. Its own record lists a doubt.", "r²SCAN+rVV10": 1.61, "HSE06-D3(BJ)": 1.68, "rev-vdW-DF2": 1.48, "RPBE": 1.83, "ωB97M-V": 1.68}, {"member": "ScF₃(100) at its sixfold site", "note": "[Sc with 2 NMe₂] + HNMe₂ → [Sc with 3 NMe₂] + HF. With 3 NMe₂, the Sc atom has moved 3.1 Å from its site, and is already partly removed. NMe₂ is dimethylamide. By a learned potential, the surface with 3 NMe₂ on its Sc atom and 3 F fewer is metastable by about 0.8 eV. Its own record lists a doubt.", "r²SCAN+rVV10": 2.05, "HSE06-D3(BJ)": 2.04, "rev-vdW-DF2": 1.92, "RPBE": 2.44, "ωB97M-V": 2.22}, {"member": "SnF₄(001)", "note": "[Sn with 3 NMe₂] + HNMe₂ → [Sn with 4 NMe₂] + HF. With 3 NMe₂, the Sn atom has moved 2.1 Å from its site, and is already partly removed. With 4 NMe₂, the Sn atom has moved 3.3 Å from its site, and is already partly removed. NMe₂ is dimethylamide. By a learned potential, the surface with 3 NMe₂ on its Sn atom and 3 F fewer is metastable by about 1.9 eV.", "HSE06-D3(BJ)": 0.51, "rev-vdW-DF2": 0.75, "RPBE": 1.18}, {"member": "SrF₂(111)", "note": "[Sr with 1 NMe₂] + HNMe₂ → [Sr with 2 NMe₂] + HF. NMe₂ is dimethylamide.", "r²SCAN+rVV10": 2.19, "HSE06-D3(BJ)": 2.08, "rev-vdW-DF2": 2.18, "RPBE": 2.71, "ωB97M-V": 2.18}, {"member": "YF₃(010)", "note": "[Y with 2 NMe₂] + HNMe₂ → [Y with 3 NMe₂] + HF. NMe₂ is dimethylamide. By a learned potential, the surface with 3 NMe₂ on its Y atom and 3 F fewer is metastable by about 1.9 eV.", "r²SCAN+rVV10": 3.4, "HSE06-D3(BJ)": 3.31, "rev-vdW-DF2": 3.29, "RPBE": 3.83, "ωB97M-V": 3.45}, {"member": "ZnF₂(110)", "note": "[Zn with 1 NMe₂] + HNMe₂ → [Zn with 2 NMe₂] + HF. With 2 NMe₂, the Zn atom has moved 3.0 Å from its site, and is already partly removed. NMe₂ is dimethylamide. By a learned potential, the surface with 2 NMe₂ on its Zn atom and 2 F fewer is metastable by about 1.8 eV.", "r²SCAN+rVV10": 1.03, "HSE06-D3(BJ)": 0.73, "RPBE": 0.51, "ωB97M-V": 1.01}, {"member": "amorphous AlF₃", "note": "[Al with 2 NMe₂] + HNMe₂ → [Al with 3 NMe₂] + HF. With 2 NMe₂, 1 of the surface's own F has gone to a new site, and that state's energy includes this, on which the methods can differ much. With 3 NMe₂, 1 of the surface's own F has gone to a new site, and that state's energy includes this, on which the methods can differ much. NMe₂ is dimethylamide. Its own record lists a doubt.", "r²SCAN+rVV10": 1.59, "HSE06-D3(BJ)": 1.42, "rev-vdW-DF2": 1.35, "RPBE": 1.38, "ωB97M-V": 1.48}, {"member": "amorphous AlOF", "note": "[Al with 2 NMe₂] + HNMe₂ → [Al with 3 NMe₂] + HF. It starts from a rebuilt surface, 0.21 eV below the prepared one in r²SCAN+rVV10, in which the Al atom has 4 F and 2 O as neighbours. An O and an F have also traded sites about 5 Å from that atom, which gives 0.05 eV of that gain. With 2 NMe₂, 1 of the surface's own O has changed site. That state's energy includes this, on which the methods can differ much. With 3 NMe₂, 1 of the surface's own O has changed site. That state's energy includes this, on which the methods can differ much. With 3 NMe₂, the Al atom has moved 4.8 Å from its place in the rebuilt surface, and is already partly removed. NMe₂ is dimethylamide. By a learned potential, the surface with 3 NMe₂ on its Al atom and 3 F fewer is metastable by about 1.9 eV. Its own record lists a doubt.", "r²SCAN+rVV10": 2.93, "HSE06-D3(BJ)": 2.72, "rev-vdW-DF2": 2.84, "RPBE": 2.76, "ωB97M-V": 2.9}, {"member": "amorphous Al₂O₃ with 7.2 F per nm²", "note": "[Al with 2 NMe₂] + HNMe₂ → [Al with 3 NMe₂] + HF. With 2 NMe₂, the Al atom has moved 2.9 Å from its site. With 3 NMe₂, 1 of the surface's own O has changed site. That state's energy includes this, on which the methods can differ much. With 3 NMe₂, the Al atom has moved 4.3 Å from its site, and is already partly removed. NMe₂ is dimethylamide. The whole face can rebuild to a lower form. Its own record lists a doubt.", "r²SCAN+rVV10": 1.72, "HSE06-D3(BJ)": 1.58, "rev-vdW-DF2": 1.73, "RPBE": 2.34, "ωB97M-V": 1.67}, {"member": "amorphous HfF₄", "note": "[Hf with 3 NMe₂] + HNMe₂ → [Hf with 4 NMe₂] + HF. With 4 NMe₂, the Hf atom has moved 4.4 Å from its site, and is already partly removed. NMe₂ is dimethylamide. By a learned potential, the surface with 3 NMe₂ on its Hf atom and 3 F fewer is metastable by about 0.5 eV. Its own record lists a doubt.", "r²SCAN+rVV10": 2.2, "HSE06-D3(BJ)": 1.71, "rev-vdW-DF2": 1.68, "ωB97M-V": 2.19}, {"member": "amorphous HfOF₂", "note": "[Hf with 3 NMe₂] + HNMe₂ → [Hf with 4 NMe₂] + HF. It starts from a rebuilt surface, 0.24 eV below the prepared one in r²SCAN+rVV10, in which the Hf atom has moved 2.1 Å and has 6 F and 1 O as neighbours. With 3 NMe₂, 1 of the surface's own F has gone to a new site, and that state's energy includes this, on which the methods can differ much. With 4 NMe₂, 1 of the surface's own F has gone to a new site, and that state's energy includes this, on which the methods can differ much. NMe₂ is dimethylamide. Its own record lists a doubt.", "HSE06-D3(BJ)": 1.77, "rev-vdW-DF2": 1.84, "RPBE": 3.11, "ωB97M-V": 1.68}, {"member": "amorphous HfO₂ with 6.7 F per nm²", "note": "[Hf with 3 NMe₂] + HNMe₂ → [Hf with 4 NMe₂] + HF. It starts from a rebuilt surface, 0.21 eV below the prepared one in r²SCAN+rVV10, in which the Hf atom has 5 F and 1 O as neighbours. An O and an F beside that atom have traded sites. With 4 NMe₂, 1 of the surface's own O has changed site. That state's energy includes this, on which the methods can differ much. NMe₂ is dimethylamide. By a learned potential, the surface with 4 NMe₂ on its Hf atom and 4 F fewer is metastable by about 0.8 eV. The whole face can rebuild to a lower form. Its own record lists a doubt.", "r²SCAN+rVV10": 2.49, "HSE06-D3(BJ)": 2.32, "rev-vdW-DF2": 2.21, "RPBE": 2.35, "ωB97M-V": 2.47}, {"member": "amorphous ZrF₄", "note": "[Zr with 3 NMe₂] + HNMe₂ → [Zr with 4 NMe₂] + HF. With 3 NMe₂, the Zr atom has moved 2.7 Å from its site. With 4 NMe₂, the Zr atom has moved 3.0 Å from its site. NMe₂ is dimethylamide. By a learned potential, the surface with 3 NMe₂ on its Zr atom and 3 F fewer is metastable by about 0.8 eV. Its own record lists a doubt.", "r²SCAN+rVV10": 1.72, "HSE06-D3(BJ)": 1.82, "rev-vdW-DF2": 1.84, "ωB97M-V": 1.68}, {"member": "fluorinated anatase TiO₂(101), with 10.3 F per nm²", "note": "[Ti with 3 NMe₂] + HNMe₂ → [Ti with 4 NMe₂] + HF. With 3 NMe₂, 1 of the surface's own O has changed site. That state's energy includes this, on which the methods can differ much. With 3 NMe₂, the Ti atom has moved 2.7 Å from its site, and is already partly removed. With 4 NMe₂, 1 of the surface's own O has changed site. That state's energy includes this, on which the methods can differ much. With 4 NMe₂, the Ti atom has moved 4.1 Å from its site, and is already partly removed. With 4 NMe₂, a ligand is mainly bonded to a neighbouring Ti atom. NMe₂ is dimethylamide. By a learned potential, the surface with 3 NMe₂ on its Ti atom and 3 F fewer is metastable by about 0.7 eV. Its own record lists a doubt.", "r²SCAN+rVV10": 1.29, "HSE06-D3(BJ)": 1.18, "rev-vdW-DF2": 1.26, "RPBE": 2.01}, {"member": "fluorinated bixbyite In₂O₃(111), with 3.4 F per nm²", "note": "[In with 2 NMe₂] + HNMe₂ → [In with 3 NMe₂] + HF. NMe₂ is dimethylamide. By a learned potential, the surface with 2 NMe₂ on its In atom and 2 F fewer is metastable by about 0.9 eV.", "r²SCAN+rVV10": 1.44, "HSE06-D3(BJ)": 1.32, "rev-vdW-DF2": 1.35, "RPBE": 2.12, "ωB97M-V": 1.4}, {"member": "fluorinated bixbyite Y₂O₃(111), with 3.1 F per nm²", "note": "[Y with 2 NMe₂] + HNMe₂ → [Y with 3 NMe₂] + HF. NMe₂ is dimethylamide. By a learned potential, the surface with 3 NMe₂ on its Y atom and 3 F fewer is metastable by about 1.3 eV.", "r²SCAN+rVV10": 2.33, "HSE06-D3(BJ)": 2.26, "rev-vdW-DF2": 2.32, "RPBE": 3.11, "ωB97M-V": 2.27}, {"member": "fluorinated monoclinic HfO₂(-111), with 18.3 F per nm²", "note": "[Hf with 3 NMe₂] + HNMe₂ → [Hf with 4 NMe₂] + HF. It starts from a rebuilt surface, 1.19 eV below the prepared one in r²SCAN+rVV10, in which the Hf atom has already come out onto the surface, 6.3 Å from its site, and has 6 F as neighbours. An O and an F have also traded sites 8 Å from that atom, which gives 0.2 eV of that gain. With 3 NMe₂, 1 of the surface's own O has changed site. That state's energy includes this, on which the methods can differ much. With 3 NMe₂, the Hf atom has moved 6.2 Å from its place in the rebuilt surface. With 4 NMe₂, 1 of the surface's own O has changed site. That state's energy includes this, on which the methods can differ much. With 4 NMe₂, the Hf atom has moved 6.2 Å from its place in the rebuilt surface. NMe₂ is dimethylamide. The whole face can rebuild to a lower form. Its own record lists a doubt.", "r²SCAN+rVV10": 1.34, "HSE06-D3(BJ)": 1.25, "rev-vdW-DF2": 1.29, "ωB97M-V": 1.26}, {"member": "fluorinated monoclinic ZrO₂(-111), with 18.0 F per nm²", "note": "[Zr with 3 NMe₂] + HNMe₂ → [Zr with 4 NMe₂] + HF. It starts from a rebuilt surface, 0.85 eV below the prepared one in r²SCAN+rVV10, in which the Zr atom has already come out onto the surface, 6.4 Å from its site, and has 6 F as neighbours. An O and an F have also traded sites 8 Å from that atom, which gives 0.2 eV of that gain. With 3 NMe₂, 1 of the surface's own O has changed site. That state's energy includes this, on which the methods can differ much. With 3 NMe₂, the Zr atom has moved 6.3 Å from its place in the rebuilt surface. With 4 NMe₂, 1 of the surface's own O has changed site. That state's energy includes this, on which the methods can differ much. With 4 NMe₂, the Zr atom has moved 6.2 Å from its place in the rebuilt surface. NMe₂ is dimethylamide. The whole face can rebuild to a lower form. Its own record lists a doubt.", "r²SCAN+rVV10": 1.31, "HSE06-D3(BJ)": 1.23, "rev-vdW-DF2": 1.27, "ωB97M-V": 1.27}, {"member": "fluorinated rutile SnO₂(110), with 9.3 F per nm²", "note": "One of its states wasn't found as a sound minimum, though it may have one."}, {"member": "fluorinated wurtzite ZnO(10-10), with 11.9 F per nm²", "note": "[Zn with 1 NMe₂] + HNMe₂ → [Zn with 2 NMe₂] + HF. With 1 NMe₂, 1 of the surface's own O has changed site. That state's energy includes this, on which the methods can differ much. With 2 NMe₂, 1 of the surface's own O has changed site. That state's energy includes this, on which the methods can differ much. NMe₂ is dimethylamide. The whole face can rebuild to a lower form.", "r²SCAN+rVV10": 0.33, "HSE06-D3(BJ)": 0.04, "rev-vdW-DF2": 0.01, "RPBE": 0.13, "ωB97M-V": 0.26}, {"member": "fluorinated α-Al₂O₃(0001), with 10.2 F per nm²", "note": "[Al with 2 NMe₂] + HNMe₂ → [Al with 3 NMe₂] + HF. It starts from a rebuilt surface, 0.97 eV below the prepared one in r²SCAN+rVV10, in which the Al atom has moved 5.5 Å and has 3 F and 3 O as neighbours. NMe₂ is dimethylamide. By a learned potential, the surface with 3 NMe₂ on its Al atom and 3 F fewer is metastable by about 0.3 eV. Its own record lists a doubt.", "HSE06-D3(BJ)": 1.55, "rev-vdW-DF2": 1.59, "RPBE": 2.33, "ωB97M-V": 1.5}, {"member": "fluorinated α-Al₂O₃(0001), with 15.3 F per nm²", "note": "[Al with 2 NMe₂] + HNMe₂ → [Al with 3 NMe₂] + HF. With 2 NMe₂, 1 of the surface's own O has changed site. That state's energy includes this, on which the methods can differ much. With 2 NMe₂, the Al atom has moved 2.7 Å from its site, and is already partly removed. With 3 NMe₂, the Al atom has moved 3.7 Å from its site, and is already partly removed. NMe₂ is dimethylamide. By a learned potential, the surface with 2 NMe₂ on its Al atom and 2 F fewer is metastable by about 0.4 eV. Its own record lists a doubt.", "r²SCAN+rVV10": 2.21, "HSE06-D3(BJ)": 1.94, "rev-vdW-DF2": 1.96, "RPBE": 2.21, "ωB97M-V": 2.09}, {"member": "fluorinated β-Ga₂O₃(010), with 11.6 F per nm²", "note": "[Ga with 2 NMe₂] + HNMe₂ → [Ga with 3 NMe₂] + HF. With 3 NMe₂, the Ga atom has moved 4.5 Å from its site, and is already partly removed. NMe₂ is dimethylamide. By a learned potential, the surface with 2 NMe₂ on its Ga atom and 2 F fewer is metastable by about 0.2 eV. The whole face can rebuild to a lower form.", "r²SCAN+rVV10": 0.97, "HSE06-D3(BJ)": 0.54, "rev-vdW-DF2": 0.69, "RPBE": 0.48}, {"member": "α-AlF₃(01-12) at its fivefold site", "note": "[Al with 2 NMe₂] + HNMe₂ → [Al with 3 NMe₂] + HF. With 3 NMe₂, the Al atom has moved 3.5 Å from its site, and is already partly removed. NMe₂ is dimethylamide. By a learned potential, the surface with 2 NMe₂ on its Al atom and 2 F fewer is metastable by about 2.0 eV.", "r²SCAN+rVV10": 1.57, "HSE06-D3(BJ)": 1.25, "rev-vdW-DF2": 1.28, "ωB97M-V": 1.45}, {"member": "α-AlF₃(01-12) at its sixfold site", "note": "[Al with 2 NMe₂] + HNMe₂ → [Al with 3 NMe₂] + HF. With 3 NMe₂, the Al atom has moved 3.2 Å from its site, and is already partly removed. NMe₂ is dimethylamide. By a learned potential, the surface with 2 NMe₂ on its Al atom and 2 F fewer is metastable by about 1.3 eV.", "r²SCAN+rVV10": 1.3, "HSE06-D3(BJ)": 1.0, "rev-vdW-DF2": 0.96, "RPBE": 0.7, "ωB97M-V": 1.16}, {"member": "α-AlF₃(01-12) with one added AlF₃ unit", "note": "[Al with 2 NMe₂] + HNMe₂ → [Al with 3 NMe₂] + HF. With 2 NMe₂, the Al atom has moved 3.5 Å from its site. With 3 NMe₂, the Al atom has moved 3.4 Å from its site. NMe₂ is dimethylamide.", "r²SCAN+rVV10": 1.45, "HSE06-D3(BJ)": 1.33, "rev-vdW-DF2": 1.34, "RPBE": 1.7, "ωB97M-V": 1.35}, {"member": "α-AlF₃(11-20)", "note": "[Al with 2 NMe₂] + HNMe₂ → [Al with 3 NMe₂] + HF. NMe₂ is dimethylamide. By a learned potential, the surface with 3 NMe₂ on its Al atom and 3 F fewer is metastable by about 1.1 eV.", "r²SCAN+rVV10": 2.29, "HSE06-D3(BJ)": 2.1, "RPBE": 2.42, "ωB97M-V": 2.19}, {"member": "β-PbF₂(111)", "note": "[Pb with 1 NMe₂] + HNMe₂ → [Pb with 2 NMe₂] + HF. With 2 NMe₂, 2 of the surface's own F have gone to new sites, and that state's energy includes this, on which the methods can differ much. NMe₂ is dimethylamide. With a first anionic ligand this site rebuilds locally, which in three cases gained only 0.1 to 0.2 eV in r²SCAN+rVV10. The other methods probably differ mostly over that, and not over the exchange. The vacancy rebuilds likewise. The whole face can rebuild to a lower form. Its own record lists a doubt.", "r²SCAN+rVV10": 1.24, "HSE06-D3(BJ)": 1.21, "rev-vdW-DF2": 1.43, "RPBE": 2.07, "ωB97M-V": 1.29}, {"member": "β-ZrF₄(-111)", "note": "[Zr with 3 NMe₂] + HNMe₂ → [Zr with 4 NMe₂] + HF. With 3 NMe₂, the Zr atom has moved 2.7 Å from its site, and is already partly removed. With 4 NMe₂, the Zr atom has moved 2.6 Å from its site, and is already partly removed. NMe₂ is dimethylamide. By a learned potential, the surface with 3 NMe₂ on its Zr atom and 3 F fewer is metastable by about 0.8 eV.", "r²SCAN+rVV10": 1.38, "HSE06-D3(BJ)": 1.13, "rev-vdW-DF2": 1.2, "RPBE": 1.76, "ωB97M-V": 1.3}, {"member": "β-ZrF₄(100)", "note": "[Zr with 3 NMe₂] + HNMe₂ → [Zr with 4 NMe₂] + HF. With 3 NMe₂, the Zr atom has moved 2.7 Å from its site, and is already partly removed. With 4 NMe₂, the Zr atom has moved 2.7 Å from its site, and is already partly removed. NMe₂ is dimethylamide. By a learned potential, the surface with 4 NMe₂ on its Zr atom and 4 F fewer is metastable by about 0.2 eV.", "r²SCAN+rVV10": 1.2, "HSE06-D3(BJ)": 1.12, "rev-vdW-DF2": 1.18, "RPBE": 1.82, "ωB97M-V": 1.14}, {"member": "β-ZrF₄(100) with one added ZrF₄ unit", "note": "[Zr with 3 NMe₂] + HNMe₂ → [Zr with 4 NMe₂] + HF. It starts from a rebuilt surface, 0.06 eV below the prepared one in r²SCAN+rVV10, in which the Zr atom has 6 F as neighbours. HSE06-D3(BJ), rev-vdW-DF2 and above all RPBE put the prepared surface below the rebuilt one, which shifts their values wherever only one side is rebuilt. With 3 NMe₂, the Zr atom has moved 2.3 Å from its place in the rebuilt surface, and is already partly removed. With 4 NMe₂, the Zr atom has moved 2.8 Å from its place in the rebuilt surface, and is already partly removed. NMe₂ is dimethylamide.", "r²SCAN+rVV10": 1.46, "HSE06-D3(BJ)": 1.35, "rev-vdW-DF2": 1.41, "RPBE": 1.97}]}, {"quantity": "the energy for the atom to leave with its ligands, in eV", "methods_and_checks": ["A model of a step in thermal atomic layer etching. Materials and reagents are varied systematically, so this pair needn't be a known or workable etch. Each value is the energy of its equation's right side less the left, so a large positive one is a very unfavourable step. What isn't in square brackets is a gas. Each gas is the one written molecule, though some would condense or form dimers, as those of Al and Ga do strongly. Plane-wave PAW DFT, with no zero-point terms. Learned potentials proposed the structures, r²SCAN+rVV10 converged them, and any other method is a single point on those. RPBE has no dispersion term, so can put a state that dispersion binds, as it does a large adsorbed molecule, far too high. This sort missed our check against the temperatures at which chlorosilanes and TiCl₄ begin to etch fluoride powders, which tests only an order. Over 17 cases, the energy of an atom's whole removal from one flat face in r²SCAN+rVV10 put 28 of 38 like pairs (74%) in the measured order, where the mark was 75% and chance gives 50%. Those cases rest on seven slabs, and no other ligand or sort of surface was tested. With two or more ligands on the atom, one search alone can miss a far lower form. "], "members": [{"member": "BaF₂(111)", "note": "[Ba with 2 NMe₂] → [vacancy] + Ba(NMe₂)₂.", "r²SCAN+rVV10": 5.04, "HSE06-D3(BJ)": 4.98, "RPBE": 2.38, "ωB97M-V": 5.31}, {"member": "CaF₂(111)", "note": "[Ca with 2 NMe₂] → [vacancy] + Ca(NMe₂)₂. By a learned potential, the surface with 2 NMe₂ on its Ca atom and 2 F fewer is metastable by about 1.0 eV.", "r²SCAN+rVV10": 5.52, "HSE06-D3(BJ)": 5.56, "rev-vdW-DF2": 4.83, "RPBE": 2.69, "ωB97M-V": 5.65}, {"member": "CdF₂(111)", "note": "[Cd with 2 NMe₂] → [vacancy] + Cd(NMe₂)₂. By a learned potential, the surface with 2 NMe₂ on its Cd atom and 2 F fewer is metastable by about 2.3 eV.", "r²SCAN+rVV10": 3.98, "HSE06-D3(BJ)": 3.51, "rev-vdW-DF2": 3.1, "RPBE": 0.8}, {"member": "GaF₃(01-12) at its fivefold site", "note": "[Ga with 3 NMe₂] → [vacancy] + Ga(NMe₂)₃. With 3 NMe₂, the Ga atom has moved 3.8 Å from its site, and is already partly removed. By a learned potential, the surface with 3 NMe₂ on its Ga atom and 3 F fewer is metastable by about 1.7 eV. In r²SCAN+rVV10 the vacancy can heal by 1.1 eV.", "r²SCAN+rVV10": 5.11, "HSE06-D3(BJ)": 4.58, "rev-vdW-DF2": 4.38, "RPBE": 1.44, "ωB97M-V": 5.09}, {"member": "GaF₃(01-12) at its sixfold site", "note": "[Ga with 3 NMe₂] → [vacancy] + Ga(NMe₂)₃. With 3 NMe₂, the Ga atom has moved 3.3 Å from its site, and is already partly removed. By a learned potential, the surface with 3 NMe₂ on its Ga atom and 3 F fewer is metastable by about 0.7 eV. In r²SCAN+rVV10 the vacancy can heal by 1.0 eV.", "r²SCAN+rVV10": 5.35, "HSE06-D3(BJ)": 4.83, "rev-vdW-DF2": 4.55, "RPBE": 1.51, "ωB97M-V": 5.23}, {"member": "GaF₃(01-12) with one added GaF₃ unit", "note": "[Ga with 3 NMe₂] → [vacancy] + Ga(NMe₂)₃.", "r²SCAN+rVV10": 4.18, "HSE06-D3(BJ)": 3.7, "rev-vdW-DF2": 3.49, "RPBE": 1.04}, {"member": "HfF₄(-111)", "note": "[Hf with 4 NMe₂] → [vacancy] + Hf(NMe₂)₄. This slab ends otherwise than ZrF₄'s of the same face, with two terminal F on the site for one, so their difference isn't the element's.", "r²SCAN+rVV10": 2.65, "HSE06-D3(BJ)": 2.34, "ωB97M-V": 2.75}, {"member": "HfF₄(100)", "note": "[Hf with 4 NMe₂] → [vacancy] + Hf(NMe₂)₄. With 4 NMe₂, the Hf atom has moved 2.7 Å from its site, and is already partly removed.", "r²SCAN+rVV10": 3.73, "HSE06-D3(BJ)": 3.39, "rev-vdW-DF2": 2.89, "RPBE": -0.2, "ωB97M-V": 3.9}, {"member": "HfF₄(100) with one added HfF₄ unit", "note": "[Hf with 4 NMe₂] → [vacancy] + Hf(NMe₂)₄. It starts from a rebuilt surface, 0.09 eV below the prepared one in r²SCAN+rVV10, in which the Hf atom has 6 F as neighbours. HSE06-D3(BJ), rev-vdW-DF2 and above all RPBE put the prepared surface below the rebuilt one, which shifts their values wherever only one side is rebuilt. With 4 NMe₂, the Hf atom has moved 2.8 Å from its place in the rebuilt surface, and is already partly removed.", "r²SCAN+rVV10": 3.33, "HSE06-D3(BJ)": 2.95, "rev-vdW-DF2": 2.48, "RPBE": -0.43, "ωB97M-V": 3.36}, {"member": "InF₃(01-12)", "note": "[In with 3 NMe₂] → [vacancy] + In(NMe₂)₃. With 3 NMe₂, the In atom has moved 2.3 Å from its site, and is already partly removed. By a learned potential, the surface with 3 NMe₂ on its In atom and 3 F fewer is metastable by about 1.0 eV.", "r²SCAN+rVV10": 4.57, "HSE06-D3(BJ)": 4.11, "rev-vdW-DF2": 3.91, "RPBE": 1.3, "ωB97M-V": 4.51}, {"member": "LaF₃(0001)", "note": "[La with 3 NMe₂] → [vacancy] + La(NMe₂)₃. By a learned potential, the surface with 3 NMe₂ on its La atom and 3 F fewer is metastable by about 0.4 eV.", "r²SCAN+rVV10": 5.14, "HSE06-D3(BJ)": 4.88, "rev-vdW-DF2": 4.17, "RPBE": 0.31, "ωB97M-V": 5.47}, {"member": "LiF(100)", "note": "[Li with 1 NMe₂] → [vacancy] + Li(NMe₂).", "r²SCAN+rVV10": 2.9, "HSE06-D3(BJ)": 3.11, "rev-vdW-DF2": 2.56, "RPBE": 1.77, "ωB97M-V": 2.86}, {"member": "MgF₂(110)", "note": "[Mg with 2 NMe₂] → [vacancy] + Mg(NMe₂)₂. With 2 NMe₂, the Mg atom has moved 3.4 Å from its site, and is already partly removed. By a learned potential, the surface with 2 NMe₂ on its Mg atom and 2 F fewer is metastable by about 0.8 eV. In r²SCAN+rVV10 the vacancy can heal by 1.0 eV.", "r²SCAN+rVV10": 4.0, "HSE06-D3(BJ)": 3.91, "rev-vdW-DF2": 3.37, "RPBE": 1.7, "ωB97M-V": 3.87}, {"member": "NiF₂(110)", "note": "[Ni with 2 NMe₂] → [vacancy] + Ni(NMe₂)₂. With 2 NMe₂, the Ni atom has moved 3.2 Å from its site, and is already partly removed. The Ni ion's spin changes, on which methods differ much. In r²SCAN+rVV10 the vacancy can heal by 0.9 eV. HSE06-D3(BJ), RPBE and rev-vdW-DF2 are less sure here. Its own record lists a doubt.", "r²SCAN+rVV10": 3.3, "HSE06-D3(BJ)": 2.97, "rev-vdW-DF2": 2.06, "RPBE": 0.02}, {"member": "ScF₃(100) at its fivefold site", "note": "[Sc with 3 NMe₂] → [vacancy] + Sc(NMe₂)₃. With 3 NMe₂, the Sc atom has moved 3.3 Å from its site, and is already partly removed. By a learned potential, the surface with 3 NMe₂ on its Sc atom and 3 F fewer is metastable by about 0.3 eV. In r²SCAN+rVV10 the vacancy can heal by 0.5 eV. Its own record lists a doubt.", "r²SCAN+rVV10": 4.9, "HSE06-D3(BJ)": 5.06, "rev-vdW-DF2": 4.5, "RPBE": 2.89, "ωB97M-V": 4.96}, {"member": "ScF₃(100) at its sixfold site", "note": "[Sc with 3 NMe₂] → [vacancy] + Sc(NMe₂)₃. With 3 NMe₂, the Sc atom has moved 3.1 Å from its site, and is already partly removed. By a learned potential, the surface with 3 NMe₂ on its Sc atom and 3 F fewer is metastable by about 0.8 eV. Its own record lists a doubt.", "r²SCAN+rVV10": 4.17, "HSE06-D3(BJ)": 4.5, "rev-vdW-DF2": 3.85, "RPBE": 2.26, "ωB97M-V": 4.11}, {"member": "SnF₄(001)", "note": "[Sn with 4 NMe₂] → [vacancy] + Sn(NMe₂)₄. With 4 NMe₂, the Sn atom has moved 3.3 Å from its site, and is already partly removed. By a learned potential, the surface with 4 NMe₂ on its Sn atom and 4 F fewer is metastable by about 1.0 eV.", "r²SCAN+rVV10": 4.65, "HSE06-D3(BJ)": 4.19, "rev-vdW-DF2": 3.99, "RPBE": 1.18}, {"member": "SrF₂(111)", "note": "[Sr with 2 NMe₂] → [vacancy] + Sr(NMe₂)₂.", "r²SCAN+rVV10": 5.77, "HSE06-D3(BJ)": 5.76, "rev-vdW-DF2": 5.13, "RPBE": 3.1, "ωB97M-V": 5.91}, {"member": "YF₃(010)", "note": "[Y with 3 NMe₂] → [vacancy] + Y(NMe₂)₃. By a learned potential, the surface with 3 NMe₂ on its Y atom and 3 F fewer is metastable by about 1.9 eV.", "r²SCAN+rVV10": 4.57, "HSE06-D3(BJ)": 4.04, "rev-vdW-DF2": 3.61, "RPBE": -0.01, "ωB97M-V": 4.71}, {"member": "ZnF₂(110)", "note": "[Zn with 2 NMe₂] → [vacancy] + Zn(NMe₂)₂. With 2 NMe₂, the Zn atom has moved 3.0 Å from its site, and is already partly removed. By a learned potential, the surface with 2 NMe₂ on its Zn atom and 2 F fewer is metastable by about 1.8 eV. In r²SCAN+rVV10 the vacancy can heal by 0.7 eV.", "r²SCAN+rVV10": 3.28, "HSE06-D3(BJ)": 2.92, "rev-vdW-DF2": 2.69, "ωB97M-V": 3.16}, {"member": "amorphous AlF₃", "note": "[Al with 3 NMe₂] → [vacancy] + Al(NMe₂)₃. With 3 NMe₂, 1 of the surface's own F has gone to a new site, and that state's energy includes this, on which the methods can differ much. Its own record lists a doubt.", "r²SCAN+rVV10": 4.3, "HSE06-D3(BJ)": 4.0, "rev-vdW-DF2": 3.74, "RPBE": 1.44, "ωB97M-V": 4.31}, {"member": "amorphous AlOF", "note": "[Al with 3 NMe₂] → [vacancy] + Al(NMe₂)₃. It starts from a rebuilt surface, 0.21 eV below the prepared one in r²SCAN+rVV10, in which the Al atom has 4 F and 2 O as neighbours. An O and an F have also traded sites about 5 Å from that atom, which gives 0.05 eV of that gain. With 3 NMe₂, 1 of the surface's own O has changed site. That state's energy includes this, on which the methods can differ much. With 3 NMe₂, the Al atom has moved 4.8 Å from its place in the rebuilt surface, and is already partly removed. Around the vacancy, 1 of the surface's own O has changed site. That state's energy includes this, on which the methods can differ much. By a learned potential, the surface with 3 NMe₂ on its Al atom and 3 F fewer is metastable by about 1.9 eV. In r²SCAN+rVV10 the vacancy can heal by 0.8 eV. Its own record lists a doubt.", "r²SCAN+rVV10": 4.03, "HSE06-D3(BJ)": 3.94, "rev-vdW-DF2": 3.19, "RPBE": 0.77, "ωB97M-V": 4.01}, {"member": "amorphous Al₂O₃ with 7.2 F per nm²", "note": "[Al with 3 NMe₂] → [vacancy] + Al(NMe₂)₃. With 3 NMe₂, 1 of the surface's own O has changed site. That state's energy includes this, on which the methods can differ much. With 3 NMe₂, the Al atom has moved 4.3 Å from its site, and is already partly removed. The whole face can rebuild to a lower form. Its own record lists a doubt.", "r²SCAN+rVV10": 3.13, "HSE06-D3(BJ)": 3.16, "rev-vdW-DF2": 2.7, "RPBE": 0.72, "ωB97M-V": 3.22}, {"member": "amorphous HfF₄", "note": "[Hf with 4 NMe₂] → [vacancy] + Hf(NMe₂)₄. With 4 NMe₂, the Hf atom has moved 4.4 Å from its site, and is already partly removed. By a learned potential, the surface with 4 NMe₂ on its Hf atom and 4 F fewer is metastable by about 0.3 eV. Its own record lists a doubt.", "r²SCAN+rVV10": 2.55, "HSE06-D3(BJ)": 2.56, "rev-vdW-DF2": 2.06, "RPBE": 0.06, "ωB97M-V": 2.61}, {"member": "amorphous HfOF₂", "note": "[Hf with 4 NMe₂] → [vacancy] + Hf(NMe₂)₄. It starts from a rebuilt surface, 0.24 eV below the prepared one in r²SCAN+rVV10, in which the Hf atom has moved 2.1 Å and has 6 F and 1 O as neighbours. With 4 NMe₂, 1 of the surface's own F has gone to a new site, and that state's energy includes this, on which the methods can differ much. Its own record lists a doubt.", "r²SCAN+rVV10": 3.57, "HSE06-D3(BJ)": 3.11, "rev-vdW-DF2": 2.5, "RPBE": -1.86, "ωB97M-V": 3.88}, {"member": "amorphous HfO₂ with 6.7 F per nm²", "note": "[Hf with 4 NMe₂] → [vacancy] + Hf(NMe₂)₄. It starts from a rebuilt surface, 0.21 eV below the prepared one in r²SCAN+rVV10, in which the Hf atom has 5 F and 1 O as neighbours. An O and an F beside that atom have traded sites. With 4 NMe₂, 1 of the surface's own O has changed site. That state's energy includes this, on which the methods can differ much. Around the vacancy, 1 of the surface's own O has changed site. That state's energy includes this, on which the methods can differ much. By a learned potential, the surface with 4 NMe₂ on its Hf atom and 4 F fewer is metastable by about 0.8 eV. The whole face can rebuild to a lower form. Its own record lists a doubt.", "r²SCAN+rVV10": 3.78, "HSE06-D3(BJ)": 3.76, "rev-vdW-DF2": 3.07, "RPBE": 0.32, "ωB97M-V": 4.07}, {"member": "amorphous ZrF₄", "note": "[Zr with 4 NMe₂] → [vacancy] + Zr(NMe₂)₄. With 4 NMe₂, the Zr atom has moved 3.0 Å from its site. Its own record lists a doubt.", "r²SCAN+rVV10": 2.96, "HSE06-D3(BJ)": 2.67, "rev-vdW-DF2": 2.25, "ωB97M-V": 3.02}, {"member": "fluorinated anatase TiO₂(101), with 10.3 F per nm²", "note": "[Ti with 4 NMe₂] → [vacancy] + Ti(NMe₂)₄. With 4 NMe₂, 1 of the surface's own O has changed site. That state's energy includes this, on which the methods can differ much. With 4 NMe₂, the Ti atom has moved 4.1 Å from its site, and is already partly removed. With 4 NMe₂, a ligand is mainly bonded to a neighbouring Ti atom. Around the vacancy, 1 of the surface's own O has changed site. That state's energy includes this, on which the methods can differ much. Its own record lists a doubt.", "r²SCAN+rVV10": 3.19, "HSE06-D3(BJ)": 3.31, "rev-vdW-DF2": 2.59, "RPBE": -0.41, "ωB97M-V": 3.28}, {"member": "fluorinated bixbyite In₂O₃(111), with 3.4 F per nm²", "note": "[In with 3 NMe₂] → [vacancy] + In(NMe₂)₃. By a learned potential, the surface with 3 NMe₂ on its In atom and 3 F fewer is metastable by about 0.7 eV.", "r²SCAN+rVV10": 5.03, "HSE06-D3(BJ)": 4.78, "rev-vdW-DF2": 4.0, "ωB97M-V": 5.15}, {"member": "fluorinated bixbyite Y₂O₃(111), with 3.1 F per nm²", "note": "[Y with 3 NMe₂] → [vacancy] + Y(NMe₂)₃. By a learned potential, the surface with 3 NMe₂ on its Y atom and 3 F fewer is metastable by about 1.3 eV.", "r²SCAN+rVV10": 6.46, "HSE06-D3(BJ)": 6.4, "rev-vdW-DF2": 5.49, "RPBE": 1.94, "ωB97M-V": 6.93}, {"member": "fluorinated monoclinic HfO₂(-111), with 18.3 F per nm²", "note": "[Hf with 4 NMe₂] → [vacancy] + Hf(NMe₂)₄. It starts from a rebuilt surface, 1.19 eV below the prepared one in r²SCAN+rVV10, in which the Hf atom has already come out onto the surface, 6.3 Å from its site, and has 6 F as neighbours. An O and an F have also traded sites 8 Å from that atom, which gives 0.2 eV of that gain. With 4 NMe₂, 1 of the surface's own O has changed site. That state's energy includes this, on which the methods can differ much. With 4 NMe₂, the Hf atom has moved 6.2 Å from its place in the rebuilt surface. The whole face can rebuild to a lower form. Its own record lists a doubt.", "r²SCAN+rVV10": 3.39, "HSE06-D3(BJ)": 3.14, "rev-vdW-DF2": 2.47, "RPBE": -1.24, "ωB97M-V": 3.65}, {"member": "fluorinated monoclinic ZrO₂(-111), with 18.0 F per nm²", "note": "[Zr with 4 NMe₂] → [vacancy] + Zr(NMe₂)₄. It starts from a rebuilt surface, 0.85 eV below the prepared one in r²SCAN+rVV10, in which the Zr atom has already come out onto the surface, 6.4 Å from its site, and has 6 F as neighbours. An O and an F have also traded sites 8 Å from that atom, which gives 0.2 eV of that gain. With 4 NMe₂, 1 of the surface's own O has changed site. That state's energy includes this, on which the methods can differ much. With 4 NMe₂, the Zr atom has moved 6.2 Å from its place in the rebuilt surface. The whole face can rebuild to a lower form. Its own record lists a doubt.", "r²SCAN+rVV10": 3.43, "HSE06-D3(BJ)": 3.26, "rev-vdW-DF2": 2.61, "RPBE": -1.14, "ωB97M-V": 3.66}, {"member": "fluorinated rutile SnO₂(110), with 9.3 F per nm²", "note": "One of its states wasn't found as a sound minimum, though it may have one."}, {"member": "fluorinated wurtzite ZnO(10-10), with 11.9 F per nm²", "note": "[Zn with 2 NMe₂] → [vacancy] + Zn(NMe₂)₂. With 2 NMe₂, 1 of the surface's own O has changed site. That state's energy includes this, on which the methods can differ much. Around the vacancy, 1 of the surface's own O has changed site. That state's energy includes this, on which the methods can differ much. The whole face can rebuild to a lower form.", "r²SCAN+rVV10": 3.73, "HSE06-D3(BJ)": 3.68, "rev-vdW-DF2": 3.36, "RPBE": 1.81, "ωB97M-V": 3.79}, {"member": "fluorinated α-Al₂O₃(0001), with 10.2 F per nm²", "note": "[Al with 3 NMe₂] → [vacancy] + Al(NMe₂)₃. It starts from a rebuilt surface, 0.97 eV below the prepared one in r²SCAN+rVV10, in which the Al atom has moved 5.5 Å and has 3 F and 3 O as neighbours. By a learned potential, the surface with 3 NMe₂ on its Al atom and 3 F fewer is metastable by about 0.3 eV. Its own record lists a doubt.", "r²SCAN+rVV10": 5.51, "HSE06-D3(BJ)": 5.59, "rev-vdW-DF2": 4.96, "RPBE": 2.49, "ωB97M-V": 5.64}, {"member": "fluorinated α-Al₂O₃(0001), with 15.3 F per nm²", "note": "[Al with 3 NMe₂] → [vacancy] + Al(NMe₂)₃. With 3 NMe₂, the Al atom has moved 3.7 Å from its site, and is already partly removed. Its own record lists a doubt.", "r²SCAN+rVV10": 1.12, "HSE06-D3(BJ)": 1.2, "RPBE": -1.1, "ωB97M-V": 1.24}, {"member": "fluorinated β-Ga₂O₃(010), with 11.6 F per nm²", "note": "[Ga with 3 NMe₂] → [vacancy] + Ga(NMe₂)₃. With 3 NMe₂, the Ga atom has moved 4.5 Å from its site, and is already partly removed. In r²SCAN+rVV10 the vacancy can heal by 1.2 eV. The whole face can rebuild to a lower form.", "r²SCAN+rVV10": 5.5, "HSE06-D3(BJ)": 5.31, "rev-vdW-DF2": 4.84, "RPBE": 2.47}, {"member": "α-AlF₃(01-12) at its fivefold site", "note": "[Al with 3 NMe₂] → [vacancy] + Al(NMe₂)₃. With 3 NMe₂, the Al atom has moved 3.5 Å from its site, and is already partly removed. By a learned potential, the surface with 3 NMe₂ on its Al atom and 3 F fewer is metastable by about 1.6 eV. In r²SCAN+rVV10 the vacancy can heal by 0.7 eV.", "r²SCAN+rVV10": 4.47, "HSE06-D3(BJ)": 4.13, "rev-vdW-DF2": 3.75, "RPBE": 1.22}, {"member": "α-AlF₃(01-12) at its sixfold site", "note": "[Al with 3 NMe₂] → [vacancy] + Al(NMe₂)₃. With 3 NMe₂, the Al atom has moved 3.2 Å from its site, and is already partly removed. In r²SCAN+rVV10 the vacancy can heal by 0.8 eV.", "r²SCAN+rVV10": 5.14, "HSE06-D3(BJ)": 4.82, "rev-vdW-DF2": 4.45, "RPBE": 2.09, "ωB97M-V": 5.12}, {"member": "α-AlF₃(01-12) with one added AlF₃ unit", "note": "[Al with 3 NMe₂] → [vacancy] + Al(NMe₂)₃. With 3 NMe₂, the Al atom has moved 3.4 Å from its site.", "r²SCAN+rVV10": 4.15, "HSE06-D3(BJ)": 3.85, "rev-vdW-DF2": 3.52, "RPBE": 1.17, "ωB97M-V": 4.14}, {"member": "α-AlF₃(11-20)", "note": "[Al with 3 NMe₂] → [vacancy] + Al(NMe₂)₃. By a learned potential, the surface with 3 NMe₂ on its Al atom and 3 F fewer is metastable by about 1.1 eV. In r²SCAN+rVV10 the vacancy can heal by 0.9 eV.", "r²SCAN+rVV10": 3.5, "HSE06-D3(BJ)": 3.17, "rev-vdW-DF2": 2.84, "RPBE": 0.34, "ωB97M-V": 3.46}, {"member": "β-PbF₂(111)", "note": "[Pb with 2 NMe₂] → [vacancy] + Pb(NMe₂)₂. With 2 NMe₂, 2 of the surface's own F have gone to new sites, and that state's energy includes this, on which the methods can differ much. With a first anionic ligand this site rebuilds locally, which in three cases gained only 0.1 to 0.2 eV in r²SCAN+rVV10. The other methods probably differ mostly over that, and not over the exchange. The vacancy rebuilds likewise. The whole face can rebuild to a lower form. Its own record lists a doubt.", "r²SCAN+rVV10": 1.84, "HSE06-D3(BJ)": 2.11, "rev-vdW-DF2": 1.81, "RPBE": 0.5, "ωB97M-V": 1.82}, {"member": "β-ZrF₄(-111)", "note": "[Zr with 4 NMe₂] → [vacancy] + Zr(NMe₂)₄. With 4 NMe₂, the Zr atom has moved 2.6 Å from its site, and is already partly removed. By a learned potential, the surface with 4 NMe₂ on its Zr atom and 4 F fewer is metastable by about 0.3 eV.", "r²SCAN+rVV10": 2.78, "HSE06-D3(BJ)": 2.76, "rev-vdW-DF2": 2.25, "RPBE": -0.47, "ωB97M-V": 2.81}, {"member": "β-ZrF₄(100)", "note": "[Zr with 4 NMe₂] → [vacancy] + Zr(NMe₂)₄. With 4 NMe₂, the Zr atom has moved 2.7 Å from its site, and is already partly removed. By a learned potential, the surface with 4 NMe₂ on its Zr atom and 4 F fewer is metastable by about 0.2 eV.", "r²SCAN+rVV10": 3.61, "HSE06-D3(BJ)": 3.31, "rev-vdW-DF2": 2.83, "ωB97M-V": 3.73}, {"member": "β-ZrF₄(100) with one added ZrF₄ unit", "note": "[Zr with 4 NMe₂] → [vacancy] + Zr(NMe₂)₄. It starts from a rebuilt surface, 0.06 eV below the prepared one in r²SCAN+rVV10, in which the Zr atom has 6 F as neighbours. HSE06-D3(BJ), rev-vdW-DF2 and above all RPBE put the prepared surface below the rebuilt one, which shifts their values wherever only one side is rebuilt. With 4 NMe₂, the Zr atom has moved 2.8 Å from its place in the rebuilt surface, and is already partly removed.", "r²SCAN+rVV10": 3.25, "HSE06-D3(BJ)": 2.94, "rev-vdW-DF2": 2.47, "RPBE": -0.43, "ωB97M-V": 3.24}]}, {"quantity": "the energy of the whole removal from this site, in eV", "methods_and_checks": ["A model of a step in thermal atomic layer etching. Materials and reagents are varied systematically, so this pair needn't be a known or workable etch. Each value is the energy of its equation's right side less the left, so a large positive one is a very unfavourable step. What isn't in square brackets is a gas. Each gas is the one written molecule, though some would condense or form dimers, as those of Al and Ga do strongly. Plane-wave PAW DFT, with no zero-point terms. Learned potentials proposed the structures, r²SCAN+rVV10 converged them, and any other method is a single point on those. RPBE has no dispersion term, so can put a state that dispersion binds, as it does a large adsorbed molecule, far too high. This sort missed our check against the temperatures at which chlorosilanes and TiCl₄ begin to etch fluoride powders, which tests only an order. Over 17 cases, the energy of an atom's whole removal from one flat face in r²SCAN+rVV10 put 28 of 38 like pairs (74%) in the measured order, where the mark was 75% and chance gives 50%. Those cases rest on seven slabs, and no other ligand or sort of surface was tested. With two or more ligands on the atom, one search alone can miss a far lower form. "], "members": [{"member": "BaF₂(111)", "note": "[surface] + 2 HNMe₂ → [vacancy] + Ba(NMe₂)₂ + 2 HF.", "r²SCAN+rVV10": 9.4, "HSE06-D3(BJ)": 9.15, "rev-vdW-DF2": 8.81, "RPBE": 7.72, "ωB97M-V": 9.66}, {"member": "CaF₂(111)", "note": "[surface] + 2 HNMe₂ → [vacancy] + Ca(NMe₂)₂ + 2 HF.", "r²SCAN+rVV10": 9.89, "HSE06-D3(BJ)": 9.69, "rev-vdW-DF2": 9.19, "RPBE": 8.11, "ωB97M-V": 10.04}, {"member": "CdF₂(111)", "note": "[surface] + 2 HNMe₂ → [vacancy] + Cd(NMe₂)₂ + 2 HF.", "r²SCAN+rVV10": 6.11, "HSE06-D3(BJ)": 5.44, "rev-vdW-DF2": 4.98, "RPBE": 3.87, "ωB97M-V": 6.09}, {"member": "GaF₃(01-12) at its fivefold site", "note": "[surface] + 3 HNMe₂ → [vacancy] + Ga(NMe₂)₃ + 3 HF. In r²SCAN+rVV10 the vacancy can heal by 1.1 eV.", "r²SCAN+rVV10": 6.27, "HSE06-D3(BJ)": 5.59, "rev-vdW-DF2": 5.11, "RPBE": 4.17, "ωB97M-V": 5.96}, {"member": "GaF₃(01-12) at its sixfold site", "note": "[surface] + 3 HNMe₂ → [vacancy] + Ga(NMe₂)₃ + 3 HF. In r²SCAN+rVV10 the vacancy can heal by 1.0 eV.", "r²SCAN+rVV10": 6.17, "HSE06-D3(BJ)": 5.46, "rev-vdW-DF2": 5.0, "RPBE": 3.95, "ωB97M-V": 5.8}, {"member": "GaF₃(01-12) with one added GaF₃ unit", "note": "[surface] + 3 HNMe₂ → [vacancy] + Ga(NMe₂)₃ + 3 HF.", "r²SCAN+rVV10": 4.51, "HSE06-D3(BJ)": 3.84, "rev-vdW-DF2": 3.53, "RPBE": 2.84, "ωB97M-V": 4.22}, {"member": "HfF₄(-111)", "note": "[surface] + 4 HNMe₂ → [vacancy] + Hf(NMe₂)₄ + 4 HF. This slab ends otherwise than ZrF₄'s of the same face, with two terminal F on the site for one, so their difference isn't the element's.", "r²SCAN+rVV10": 7.73, "HSE06-D3(BJ)": 7.3, "rev-vdW-DF2": 6.91, "RPBE": 6.37, "ωB97M-V": 7.67}, {"member": "HfF₄(100)", "note": "[surface] + 4 HNMe₂ → [vacancy] + Hf(NMe₂)₄ + 4 HF.", "r²SCAN+rVV10": 8.42, "HSE06-D3(BJ)": 7.73, "rev-vdW-DF2": 7.25, "RPBE": 6.02, "ωB97M-V": 8.4}, {"member": "HfF₄(100) with one added HfF₄ unit", "note": "[surface] + 4 HNMe₂ → [vacancy] + Hf(NMe₂)₄ + 4 HF. It starts from a rebuilt surface, 0.09 eV below the prepared one in r²SCAN+rVV10, in which the Hf atom has 6 F as neighbours. HSE06-D3(BJ), rev-vdW-DF2 and above all RPBE put the prepared surface below the rebuilt one, which shifts their values wherever only one side is rebuilt.", "r²SCAN+rVV10": 6.99, "HSE06-D3(BJ)": 6.11, "rev-vdW-DF2": 5.83, "ωB97M-V": 6.98}, {"member": "InF₃(01-12)", "note": "[surface] + 3 HNMe₂ → [vacancy] + In(NMe₂)₃ + 3 HF.", "r²SCAN+rVV10": 6.66, "HSE06-D3(BJ)": 6.01, "rev-vdW-DF2": 5.46, "RPBE": 4.62, "ωB97M-V": 6.41}, {"member": "LaF₃(0001)", "note": "[surface] + 3 HNMe₂ → [vacancy] + La(NMe₂)₃ + 3 HF.", "r²SCAN+rVV10": 10.87, "HSE06-D3(BJ)": 10.22, "rev-vdW-DF2": 9.77, "RPBE": 7.82, "ωB97M-V": 11.14}, {"member": "LiF(100)", "note": "[surface] + HNMe₂ → [vacancy] + Li(NMe₂) + HF.", "r²SCAN+rVV10": 5.89, "HSE06-D3(BJ)": 5.89, "rev-vdW-DF2": 5.46, "RPBE": 4.93, "ωB97M-V": 5.8}, {"member": "MgF₂(110)", "note": "[surface] + 2 HNMe₂ → [vacancy] + Mg(NMe₂)₂ + 2 HF. In r²SCAN+rVV10 the vacancy can heal by 1.0 eV.", "r²SCAN+rVV10": 9.12, "HSE06-D3(BJ)": 8.73, "rev-vdW-DF2": 8.24, "RPBE": 7.26, "ωB97M-V": 8.83}, {"member": "NiF₂(110)", "note": "[surface] + 2 HNMe₂ → [vacancy] + Ni(NMe₂)₂ + 2 HF. The Ni ion's spin changes, on which methods differ much. In r²SCAN+rVV10 the vacancy can heal by 0.9 eV. HSE06-D3(BJ), RPBE and rev-vdW-DF2 are less sure here. Its own record lists a doubt.", "r²SCAN+rVV10": 6.06, "HSE06-D3(BJ)": 5.88, "rev-vdW-DF2": 3.87, "RPBE": 2.92, "ωB97M-V": 6.54}, {"member": "ScF₃(100) at its fivefold site", "note": "[surface] + 3 HNMe₂ → [vacancy] + Sc(NMe₂)₃ + 3 HF. In r²SCAN+rVV10 the vacancy can heal by 0.5 eV. Its own record lists a doubt.", "r²SCAN+rVV10": 9.14, "HSE06-D3(BJ)": 9.45, "rev-vdW-DF2": 8.73, "RPBE": 8.85, "ωB97M-V": 9.22}, {"member": "ScF₃(100) at its sixfold site", "note": "[surface] + 3 HNMe₂ → [vacancy] + Sc(NMe₂)₃ + 3 HF. Its own record lists a doubt.", "r²SCAN+rVV10": 8.67, "HSE06-D3(BJ)": 8.99, "rev-vdW-DF2": 8.29, "RPBE": 8.47, "ωB97M-V": 8.72}, {"member": "SnF₄(001)", "note": "[surface] + 4 HNMe₂ → [vacancy] + Sn(NMe₂)₄ + 4 HF.", "r²SCAN+rVV10": 6.94, "HSE06-D3(BJ)": 6.07, "rev-vdW-DF2": 5.4, "RPBE": 4.42, "ωB97M-V": 6.43}, {"member": "SrF₂(111)", "note": "[surface] + 2 HNMe₂ → [vacancy] + Sr(NMe₂)₂ + 2 HF.", "r²SCAN+rVV10": 10.18, "HSE06-D3(BJ)": 9.92, "rev-vdW-DF2": 9.52, "RPBE": 8.46, "ωB97M-V": 10.31}, {"member": "YF₃(010)", "note": "[surface] + 3 HNMe₂ → [vacancy] + Y(NMe₂)₃ + 3 HF.", "r²SCAN+rVV10": 10.93, "HSE06-D3(BJ)": 10.16, "rev-vdW-DF2": 9.84, "RPBE": 8.09, "ωB97M-V": 11.08}, {"member": "ZnF₂(110)", "note": "[surface] + 2 HNMe₂ → [vacancy] + Zn(NMe₂)₂ + 2 HF. In r²SCAN+rVV10 the vacancy can heal by 0.7 eV.", "r²SCAN+rVV10": 5.27, "HSE06-D3(BJ)": 4.77, "rev-vdW-DF2": 4.24, "RPBE": 3.19, "ωB97M-V": 5.11}, {"member": "amorphous AlF₃", "note": "[surface] + 3 HNMe₂ → [vacancy] + Al(NMe₂)₃ + 3 HF. Its own record lists a doubt.", "r²SCAN+rVV10": 7.57, "HSE06-D3(BJ)": 6.91, "rev-vdW-DF2": 6.71, "RPBE": 5.82, "ωB97M-V": 7.28}, {"member": "amorphous AlOF", "note": "[surface] + 3 HNMe₂ → [vacancy] + Al(NMe₂)₃ + 3 HF. It starts from a rebuilt surface, 0.21 eV below the prepared one in r²SCAN+rVV10, in which the Al atom has 4 F and 2 O as neighbours. An O and an F have also traded sites about 5 Å from that atom, which gives 0.05 eV of that gain. Around the vacancy, 1 of the surface's own O has changed site. That state's energy includes this, on which the methods can differ much. In r²SCAN+rVV10 the vacancy can heal by 0.8 eV. Its own record lists a doubt.", "r²SCAN+rVV10": 8.74, "HSE06-D3(BJ)": 8.22, "rev-vdW-DF2": 7.61, "RPBE": 6.18, "ωB97M-V": 8.49}, {"member": "amorphous Al₂O₃ with 7.2 F per nm²", "note": "[surface] + 3 HNMe₂ → [vacancy] + Al(NMe₂)₃ + 3 HF. The whole face can rebuild to a lower form. Its own record lists a doubt.", "r²SCAN+rVV10": 6.5, "HSE06-D3(BJ)": 6.19, "rev-vdW-DF2": 5.78, "RPBE": 5.14, "ωB97M-V": 6.24}, {"member": "amorphous HfF₄", "note": "[surface] + 4 HNMe₂ → [vacancy] + Hf(NMe₂)₄ + 4 HF. Its own record lists a doubt.", "r²SCAN+rVV10": 7.77, "HSE06-D3(BJ)": 7.23, "rev-vdW-DF2": 6.79, "RPBE": 5.92, "ωB97M-V": 7.77}, {"member": "amorphous HfOF₂", "note": "[surface] + 4 HNMe₂ → [vacancy] + Hf(NMe₂)₄ + 4 HF. It starts from a rebuilt surface, 0.24 eV below the prepared one in r²SCAN+rVV10, in which the Hf atom has moved 2.1 Å and has 6 F and 1 O as neighbours. Its own record lists a doubt.", "r²SCAN+rVV10": 7.96, "HSE06-D3(BJ)": 7.15, "rev-vdW-DF2": 6.81, "RPBE": 5.43, "ωB97M-V": 8.0}, {"member": "amorphous HfO₂ with 6.7 F per nm²", "note": "[surface] + 4 HNMe₂ → [vacancy] + Hf(NMe₂)₄ + 4 HF. It starts from a rebuilt surface, 0.21 eV below the prepared one in r²SCAN+rVV10, in which the Hf atom has 5 F and 1 O as neighbours. An O and an F beside that atom have traded sites. Around the vacancy, 1 of the surface's own O has changed site. That state's energy includes this, on which the methods can differ much. The whole face can rebuild to a lower form. Its own record lists a doubt.", "r²SCAN+rVV10": 9.3, "HSE06-D3(BJ)": 8.77, "rev-vdW-DF2": 8.19, "RPBE": 7.18, "ωB97M-V": 9.38}, {"member": "amorphous ZrF₄", "note": "[surface] + 4 HNMe₂ → [vacancy] + Zr(NMe₂)₄ + 4 HF. Its own record lists a doubt.", "r²SCAN+rVV10": 7.89, "HSE06-D3(BJ)": 7.36, "rev-vdW-DF2": 7.09, "RPBE": 6.67, "ωB97M-V": 7.9}, {"member": "fluorinated anatase TiO₂(101), with 10.3 F per nm²", "note": "[surface] + 4 HNMe₂ → [vacancy] + Ti(NMe₂)₄ + 4 HF. Around the vacancy, 1 of the surface's own O has changed site. That state's energy includes this, on which the methods can differ much. Its own record lists a doubt.", "r²SCAN+rVV10": 7.67, "HSE06-D3(BJ)": 7.39, "rev-vdW-DF2": 6.72, "RPBE": 5.76, "ωB97M-V": 7.59}, {"member": "fluorinated bixbyite In₂O₃(111), with 3.4 F per nm²", "note": "[surface] + 3 HNMe₂ → [vacancy] + In(NMe₂)₃ + 3 HF.", "r²SCAN+rVV10": 8.45, "HSE06-D3(BJ)": 7.77, "rev-vdW-DF2": 7.16, "RPBE": 6.0, "ωB97M-V": 8.42}, {"member": "fluorinated bixbyite Y₂O₃(111), with 3.1 F per nm²", "note": "[surface] + 3 HNMe₂ → [vacancy] + Y(NMe₂)₃ + 3 HF.", "r²SCAN+rVV10": 12.93, "HSE06-D3(BJ)": 12.5, "rev-vdW-DF2": 11.91, "RPBE": 10.42, "ωB97M-V": 13.27}, {"member": "fluorinated monoclinic HfO₂(-111), with 18.3 F per nm²", "note": "[surface] + 4 HNMe₂ → [vacancy] + Hf(NMe₂)₄ + 4 HF. It starts from a rebuilt surface, 1.19 eV below the prepared one in r²SCAN+rVV10, in which the Hf atom has already come out onto the surface, 6.3 Å from its site, and has 6 F as neighbours. An O and an F have also traded sites 8 Å from that atom, which gives 0.2 eV of that gain. The whole face can rebuild to a lower form. Its own record lists a doubt.", "r²SCAN+rVV10": 7.55, "HSE06-D3(BJ)": 7.09, "rev-vdW-DF2": 6.75, "RPBE": 6.24, "ωB97M-V": 7.58}, {"member": "fluorinated monoclinic ZrO₂(-111), with 18.0 F per nm²", "note": "[surface] + 4 HNMe₂ → [vacancy] + Zr(NMe₂)₄ + 4 HF. It starts from a rebuilt surface, 0.85 eV below the prepared one in r²SCAN+rVV10, in which the Zr atom has already come out onto the surface, 6.4 Å from its site, and has 6 F as neighbours. An O and an F have also traded sites 8 Å from that atom, which gives 0.2 eV of that gain. The whole face can rebuild to a lower form. Its own record lists a doubt.", "r²SCAN+rVV10": 7.57, "HSE06-D3(BJ)": 7.09, "rev-vdW-DF2": 6.8, "RPBE": 6.22, "ωB97M-V": 7.63}, {"member": "fluorinated rutile SnO₂(110), with 9.3 F per nm²", "note": "[surface] + 4 HNMe₂ → [vacancy] + Sn(NMe₂)₄ + 4 HF. Its own record lists a doubt.", "r²SCAN+rVV10": 8.34, "HSE06-D3(BJ)": 7.76, "rev-vdW-DF2": 6.82, "RPBE": 5.62, "ωB97M-V": 8.12}, {"member": "fluorinated wurtzite ZnO(10-10), with 11.9 F per nm²", "note": "[surface] + 2 HNMe₂ → [vacancy] + Zn(NMe₂)₂ + 2 HF. Around the vacancy, 1 of the surface's own O has changed site. That state's energy includes this, on which the methods can differ much. The whole face can rebuild to a lower form.", "r²SCAN+rVV10": 4.0, "HSE06-D3(BJ)": 3.78, "rev-vdW-DF2": 3.36, "RPBE": 2.77, "ωB97M-V": 3.94}, {"member": "fluorinated α-Al₂O₃(0001), with 10.2 F per nm²", "note": "[surface] + 3 HNMe₂ → [vacancy] + Al(NMe₂)₃ + 3 HF. It starts from a rebuilt surface, 0.97 eV below the prepared one in r²SCAN+rVV10, in which the Al atom has moved 5.5 Å and has 3 F and 3 O as neighbours. Its own record lists a doubt.", "r²SCAN+rVV10": 7.63, "HSE06-D3(BJ)": 7.27, "rev-vdW-DF2": 6.91, "RPBE": 6.25, "ωB97M-V": 7.38}, {"member": "fluorinated α-Al₂O₃(0001), with 15.3 F per nm²", "note": "[surface] + 3 HNMe₂ → [vacancy] + Al(NMe₂)₃ + 3 HF. Its own record lists a doubt.", "r²SCAN+rVV10": 8.03, "HSE06-D3(BJ)": 7.58, "rev-vdW-DF2": 7.03, "RPBE": 5.84, "ωB97M-V": 7.75}, {"member": "fluorinated β-Ga₂O₃(010), with 11.6 F per nm²", "note": "[surface] + 3 HNMe₂ → [vacancy] + Ga(NMe₂)₃ + 3 HF. In r²SCAN+rVV10 the vacancy can heal by 1.2 eV. The whole face can rebuild to a lower form.", "r²SCAN+rVV10": 6.48, "HSE06-D3(BJ)": 5.71, "rev-vdW-DF2": 5.36, "RPBE": 4.1, "ωB97M-V": 6.32}, {"member": "α-AlF₃(01-12) at its fivefold site", "note": "[surface] + 3 HNMe₂ → [vacancy] + Al(NMe₂)₃ + 3 HF. In r²SCAN+rVV10 the vacancy can heal by 0.7 eV.", "r²SCAN+rVV10": 8.87, "HSE06-D3(BJ)": 8.21, "rev-vdW-DF2": 7.78, "RPBE": 6.63, "ωB97M-V": 8.54}, {"member": "α-AlF₃(01-12) at its sixfold site", "note": "[surface] + 3 HNMe₂ → [vacancy] + Al(NMe₂)₃ + 3 HF. In r²SCAN+rVV10 the vacancy can heal by 0.8 eV.", "r²SCAN+rVV10": 8.94, "HSE06-D3(BJ)": 8.28, "rev-vdW-DF2": 7.83, "RPBE": 6.71, "ωB97M-V": 8.6}, {"member": "α-AlF₃(01-12) with one added AlF₃ unit", "note": "[surface] + 3 HNMe₂ → [vacancy] + Al(NMe₂)₃ + 3 HF.", "r²SCAN+rVV10": 6.69, "HSE06-D3(BJ)": 6.17, "rev-vdW-DF2": 5.87, "RPBE": 5.21, "ωB97M-V": 6.4}, {"member": "α-AlF₃(11-20)", "note": "[surface] + 3 HNMe₂ → [vacancy] + Al(NMe₂)₃ + 3 HF. In r²SCAN+rVV10 the vacancy can heal by 0.9 eV.", "r²SCAN+rVV10": 7.46, "HSE06-D3(BJ)": 6.89, "rev-vdW-DF2": 6.54, "RPBE": 5.63, "ωB97M-V": 7.14}, {"member": "β-PbF₂(111)", "note": "[surface] + 2 HNMe₂ → [vacancy] + Pb(NMe₂)₂ + 2 HF. With a first anionic ligand this site rebuilds locally, which in three cases gained only 0.1 to 0.2 eV in r²SCAN+rVV10. The other methods probably differ mostly over that, and not over the exchange. The vacancy rebuilds likewise. The whole face can rebuild to a lower form. Its own record lists a doubt.", "r²SCAN+rVV10": 4.58, "HSE06-D3(BJ)": 4.83, "rev-vdW-DF2": 4.96, "RPBE": 4.91, "ωB97M-V": 4.69}, {"member": "β-ZrF₄(-111)", "note": "[surface] + 4 HNMe₂ → [vacancy] + Zr(NMe₂)₄ + 4 HF.", "r²SCAN+rVV10": 7.66, "HSE06-D3(BJ)": 7.05, "rev-vdW-DF2": 6.73, "RPBE": 5.86, "ωB97M-V": 7.67}, {"member": "β-ZrF₄(100)", "note": "[surface] + 4 HNMe₂ → [vacancy] + Zr(NMe₂)₄ + 4 HF.", "r²SCAN+rVV10": 8.37, "HSE06-D3(BJ)": 7.73, "rev-vdW-DF2": 7.27, "RPBE": 5.99, "ωB97M-V": 8.42}, {"member": "β-ZrF₄(100) with one added ZrF₄ unit", "note": "[surface] + 4 HNMe₂ → [vacancy] + Zr(NMe₂)₄ + 4 HF. It starts from a rebuilt surface, 0.06 eV below the prepared one in r²SCAN+rVV10, in which the Zr atom has 6 F as neighbours. HSE06-D3(BJ), rev-vdW-DF2 and above all RPBE put the prepared surface below the rebuilt one, which shifts their values wherever only one side is rebuilt.", "r²SCAN+rVV10": 7.02, "HSE06-D3(BJ)": 6.17, "rev-vdW-DF2": 5.92, "ωB97M-V": 7.04}]}, {"quantity": "the energy of the whole removal from the bulk crystal, in eV", "methods_and_checks": ["A model of a step in thermal atomic layer etching. Materials and reagents are varied systematically, so this pair needn't be a known or workable etch. Each value is the energy of its equation's right side less the left, so a large positive one is a very unfavourable step. What isn't in square brackets is a gas. Each gas is the one written molecule, though some would condense or form dimers, as those of Al and Ga do strongly. Plane-wave PAW DFT, with no zero-point terms. Learned potentials proposed the structures, r²SCAN+rVV10 converged them, and any other method is a single point on those. RPBE has no dispersion term, so can put a state that dispersion binds, as it does a large adsorbed molecule, far too high. This sort missed our check against the temperatures at which chlorosilanes and TiCl₄ begin to etch fluoride powders, which tests only an order. Over 17 cases, the energy of an atom's whole removal from one flat face in r²SCAN+rVV10 put 28 of 38 like pairs (74%) in the measured order, where the mark was 75% and chance gives 50%. Those cases rest on seven slabs, and no other ligand or sort of surface was tested. With two or more ligands on the atom, one search alone can miss a far lower form. "], "members": [{"member": "BaF₂(111)", "note": "[Ba's share of the crystal] + 2 HNMe₂ → Ba(NMe₂)₂ + 2 HF. It doesn't depend on the face.", "r²SCAN+rVV10": 7.45, "HSE06-D3(BJ)": 7.3, "rev-vdW-DF2": 6.99, "RPBE": 6.21, "ωB97M-V": 7.62}, {"member": "CaF₂(111)", "note": "[Ca's share of the crystal] + 2 HNMe₂ → Ca(NMe₂)₂ + 2 HF. It doesn't depend on the face.", "r²SCAN+rVV10": 7.96, "HSE06-D3(BJ)": 7.81, "rev-vdW-DF2": 7.4, "RPBE": 6.55, "ωB97M-V": 7.98}, {"member": "CdF₂(111)", "note": "[Cd's share of the crystal] + 2 HNMe₂ → Cd(NMe₂)₂ + 2 HF. It doesn't depend on the face.", "r²SCAN+rVV10": 4.64, "HSE06-D3(BJ)": 4.17, "rev-vdW-DF2": 3.72, "RPBE": 2.96, "ωB97M-V": 4.57}, {"member": "GaF₃(01-12) at its fivefold site", "note": "[Ga's share of the crystal] + 3 HNMe₂ → Ga(NMe₂)₃ + 3 HF. It doesn't depend on the face.", "HSE06-D3(BJ)": 3.89, "rev-vdW-DF2": 3.59, "ωB97M-V": 4.17}, {"member": "GaF₃(01-12) at its sixfold site", "note": "[Ga's share of the crystal] + 3 HNMe₂ → Ga(NMe₂)₃ + 3 HF. It doesn't depend on the face.", "HSE06-D3(BJ)": 3.89, "rev-vdW-DF2": 3.59, "ωB97M-V": 4.17}, {"member": "GaF₃(01-12) with one added GaF₃ unit", "note": "[Ga's share of the crystal] + 3 HNMe₂ → Ga(NMe₂)₃ + 3 HF. It doesn't depend on the face.", "HSE06-D3(BJ)": 3.89, "rev-vdW-DF2": 3.59, "ωB97M-V": 4.17}, {"member": "HfF₄(-111)", "note": "[Hf's share of the crystal] + 4 HNMe₂ → Hf(NMe₂)₄ + 4 HF. It doesn't depend on the face.", "r²SCAN+rVV10": 7.5, "HSE06-D3(BJ)": 6.89, "rev-vdW-DF2": 6.54, "RPBE": 5.7, "ωB97M-V": 7.49}, {"member": "HfF₄(100)", "note": "[Hf's share of the crystal] + 4 HNMe₂ → Hf(NMe₂)₄ + 4 HF. It doesn't depend on the face.", "r²SCAN+rVV10": 7.5, "HSE06-D3(BJ)": 6.89, "rev-vdW-DF2": 6.54, "RPBE": 5.7, "ωB97M-V": 7.49}, {"member": "HfF₄(100) with one added HfF₄ unit", "note": "[Hf's share of the crystal] + 4 HNMe₂ → Hf(NMe₂)₄ + 4 HF. It doesn't depend on the face.", "r²SCAN+rVV10": 7.5, "HSE06-D3(BJ)": 6.89, "rev-vdW-DF2": 6.54, "RPBE": 5.7, "ωB97M-V": 7.49}, {"member": "InF₃(01-12)", "note": "[In's share of the crystal] + 3 HNMe₂ → In(NMe₂)₃ + 3 HF. It doesn't depend on the face.", "r²SCAN+rVV10": 5.47, "HSE06-D3(BJ)": 4.93, "rev-vdW-DF2": 4.55, "RPBE": 4.07, "ωB97M-V": 5.25}, {"member": "LaF₃(0001)", "note": "[La's share of the crystal] + 3 HNMe₂ → La(NMe₂)₃ + 3 HF. It doesn't depend on the face.", "r²SCAN+rVV10": 9.14, "HSE06-D3(BJ)": 8.76, "rev-vdW-DF2": 8.38, "RPBE": 7.15, "ωB97M-V": 9.37}, {"member": "LiF(100)", "note": "[Li's share of the crystal] + HNMe₂ → Li(NMe₂) + HF. It doesn't depend on the face.", "r²SCAN+rVV10": 4.73, "HSE06-D3(BJ)": 4.79, "rev-vdW-DF2": 4.4, "RPBE": 4.01, "ωB97M-V": 4.66}, {"member": "MgF₂(110)", "note": "[Mg's share of the crystal] + 2 HNMe₂ → Mg(NMe₂)₂ + 2 HF. It doesn't depend on the face.", "r²SCAN+rVV10": 7.29, "HSE06-D3(BJ)": 7.01, "rev-vdW-DF2": 6.63, "RPBE": 5.92, "ωB97M-V": 7.06}, {"member": "NiF₂(110)", "note": "[Ni's share of the crystal] + 2 HNMe₂ → Ni(NMe₂)₂ + 2 HF. The Ni ion's spin changes, on which methods differ much. It doesn't depend on the face. Its own record lists a doubt.", "r²SCAN+rVV10": 4.1, "HSE06-D3(BJ)": 4.06, "rev-vdW-DF2": 2.35, "RPBE": 1.83, "ωB97M-V": 4.55}, {"member": "ScF₃(100) at its fivefold site", "note": "[Sc's share of the crystal] + 3 HNMe₂ → Sc(NMe₂)₃ + 3 HF. It doesn't depend on the face. Its own record lists a doubt.", "r²SCAN+rVV10": 7.86, "HSE06-D3(BJ)": 7.62, "rev-vdW-DF2": 7.22, "RPBE": 6.75, "ωB97M-V": 7.92}, {"member": "ScF₃(100) at its sixfold site", "note": "[Sc's share of the crystal] + 3 HNMe₂ → Sc(NMe₂)₃ + 3 HF. It doesn't depend on the face. Its own record lists a doubt.", "r²SCAN+rVV10": 7.86, "HSE06-D3(BJ)": 7.62, "rev-vdW-DF2": 7.22, "RPBE": 6.75, "ωB97M-V": 7.92}, {"member": "SnF₄(001)", "note": "[Sn's share of the crystal] + 4 HNMe₂ → Sn(NMe₂)₄ + 4 HF. It doesn't depend on the face.", "r²SCAN+rVV10": 4.51, "HSE06-D3(BJ)": 3.77, "rev-vdW-DF2": 3.59, "RPBE": 3.24, "ωB97M-V": 4.09}, {"member": "SrF₂(111)", "note": "[Sr's share of the crystal] + 2 HNMe₂ → Sr(NMe₂)₂ + 2 HF. It doesn't depend on the face.", "r²SCAN+rVV10": 8.02, "HSE06-D3(BJ)": 7.85, "rev-vdW-DF2": 7.5, "RPBE": 6.7, "ωB97M-V": 8.07}, {"member": "YF₃(010)", "note": "[Y's share of the crystal] + 3 HNMe₂ → Y(NMe₂)₃ + 3 HF. It doesn't depend on the face.", "r²SCAN+rVV10": 9.18, "HSE06-D3(BJ)": 8.69, "rev-vdW-DF2": 8.36, "RPBE": 7.2, "ωB97M-V": 9.25}, {"member": "ZnF₂(110)", "note": "[Zn's share of the crystal] + 2 HNMe₂ → Zn(NMe₂)₂ + 2 HF. It doesn't depend on the face.", "r²SCAN+rVV10": 4.09, "HSE06-D3(BJ)": 3.76, "rev-vdW-DF2": 3.31, "RPBE": 2.63, "ωB97M-V": 3.99}, {"member": "α-AlF₃(01-12) at its fivefold site", "note": "[Al's share of the crystal] + 3 HNMe₂ → Al(NMe₂)₃ + 3 HF. It doesn't depend on the face.", "r²SCAN+rVV10": 6.61, "HSE06-D3(BJ)": 6.12, "rev-vdW-DF2": 5.85, "RPBE": 5.2, "ωB97M-V": 6.34}, {"member": "α-AlF₃(01-12) at its sixfold site", "note": "[Al's share of the crystal] + 3 HNMe₂ → Al(NMe₂)₃ + 3 HF. It doesn't depend on the face.", "r²SCAN+rVV10": 6.61, "HSE06-D3(BJ)": 6.12, "rev-vdW-DF2": 5.85, "RPBE": 5.2, "ωB97M-V": 6.34}, {"member": "α-AlF₃(01-12) with one added AlF₃ unit", "note": "[Al's share of the crystal] + 3 HNMe₂ → Al(NMe₂)₃ + 3 HF. It doesn't depend on the face.", "r²SCAN+rVV10": 6.61, "HSE06-D3(BJ)": 6.12, "rev-vdW-DF2": 5.85, "RPBE": 5.2, "ωB97M-V": 6.34}, {"member": "α-AlF₃(11-20)", "note": "[Al's share of the crystal] + 3 HNMe₂ → Al(NMe₂)₃ + 3 HF. It doesn't depend on the face.", "r²SCAN+rVV10": 6.61, "HSE06-D3(BJ)": 6.12, "rev-vdW-DF2": 5.85, "RPBE": 5.2, "ωB97M-V": 6.34}, {"member": "β-PbF₂(111)", "note": "[Pb's share of the crystal] + 2 HNMe₂ → Pb(NMe₂)₂ + 2 HF. It doesn't depend on the face. Its own record lists a doubt.", "r²SCAN+rVV10": 4.31, "HSE06-D3(BJ)": 4.09, "rev-vdW-DF2": 3.94, "RPBE": 3.38, "ωB97M-V": 4.32}, {"member": "β-ZrF₄(-111)", "note": "[Zr's share of the crystal] + 4 HNMe₂ → Zr(NMe₂)₄ + 4 HF. It doesn't depend on the face.", "r²SCAN+rVV10": 7.51, "HSE06-D3(BJ)": 6.92, "rev-vdW-DF2": 6.59, "RPBE": 5.71, "ωB97M-V": 7.55}, {"member": "β-ZrF₄(100)", "note": "[Zr's share of the crystal] + 4 HNMe₂ → Zr(NMe₂)₄ + 4 HF. It doesn't depend on the face.", "r²SCAN+rVV10": 7.51, "HSE06-D3(BJ)": 6.92, "rev-vdW-DF2": 6.59, "RPBE": 5.71, "ωB97M-V": 7.55}, {"member": "β-ZrF₄(100) with one added ZrF₄ unit", "note": "[Zr's share of the crystal] + 4 HNMe₂ → Zr(NMe₂)₄ + 4 HF. It doesn't depend on the face.", "r²SCAN+rVV10": 7.51, "HSE06-D3(BJ)": 6.92, "rev-vdW-DF2": 6.59, "RPBE": 5.71, "ωB97M-V": 7.55}]}, {"quantity": "the energy to take up the last ligand from another reagent, in eV", "methods_and_checks": ["A model of a step in thermal atomic layer etching. Materials and reagents are varied systematically, so this pair needn't be a known or workable etch. Each value is the energy of its equation's right side less the left, so a large positive one is a very unfavourable step. What isn't in square brackets is a gas. Each gas is the one written molecule, though some would condense or form dimers, as those of Al and Ga do strongly. Plane-wave PAW DFT, with no zero-point terms. Learned potentials proposed the structures, r²SCAN+rVV10 converged them, and any other method is a single point on those. RPBE has no dispersion term, so can put a state that dispersion binds, as it does a large adsorbed molecule, far too high. This sort missed our check against the temperatures at which chlorosilanes and TiCl₄ begin to etch fluoride powders, which tests only an order. Over 17 cases, the energy of an atom's whole removal from one flat face in r²SCAN+rVV10 put 28 of 38 like pairs (74%) in the measured order, where the mark was 75% and chance gives 50%. Those cases rest on seven slabs, and no other ligand or sort of surface was tested. With two or more ligands on the atom, one search alone can miss a far lower form. "], "members": [{"member": "BaF₂(111)", "note": "[Ba with 1 NMe₂] + Ga(NMe₂)₃ → [Ba with 2 NMe₂] + GaF(NMe₂)₂. With 1 NMe₂, a ligand is mainly bonded to a neighbouring Ba atom.", "r²SCAN+rVV10": 1.4, "HSE06-D3(BJ)": 1.39, "rev-vdW-DF2": 1.46, "RPBE": 1.84, "ωB97M-V": 1.44}, {"member": "CaF₂(111)", "note": "[Ca with 1 NMe₂] + Ga(NMe₂)₃ → [Ca with 2 NMe₂] + GaF(NMe₂)₂. By a learned potential, the surface with 2 NMe₂ on its Ca atom and 2 F fewer is metastable by about 1.0 eV.", "r²SCAN+rVV10": 1.44, "HSE06-D3(BJ)": 1.38, "rev-vdW-DF2": 1.48, "RPBE": 1.84, "ωB97M-V": 1.48}, {"member": "CdF₂(111)", "note": "[Cd with 1 NMe₂] + Ga(NMe₂)₃ → [Cd with 2 NMe₂] + GaF(NMe₂)₂. By a learned potential, the surface with 2 NMe₂ on its Cd atom and 2 F fewer is metastable by about 2.3 eV.", "r²SCAN+rVV10": 0.41, "HSE06-D3(BJ)": 0.35, "rev-vdW-DF2": 0.32, "RPBE": 0.7}, {"member": "GaF₃(01-12) at its fivefold site", "note": "[Ga with 2 NMe₂] + Ga(NMe₂)₃ → [Ga with 3 NMe₂] + GaF(NMe₂)₂. With 2 NMe₂, the Ga atom has moved 3.9 Å from its site, and is already partly removed. With 3 NMe₂, the Ga atom has moved 3.8 Å from its site, and is already partly removed. By a learned potential, the surface with 2 NMe₂ on its Ga atom and 2 F fewer is metastable by about 2.4 eV.", "r²SCAN+rVV10": -0.4, "HSE06-D3(BJ)": -0.39, "rev-vdW-DF2": -0.41, "RPBE": 0.2, "ωB97M-V": -0.47}, {"member": "GaF₃(01-12) at its sixfold site", "note": "[Ga with 2 NMe₂] + Ga(NMe₂)₃ → [Ga with 3 NMe₂] + GaF(NMe₂)₂. With 2 NMe₂, the Ga atom has moved 3.2 Å from its site, and is already partly removed. With 3 NMe₂, the Ga atom has moved 3.3 Å from its site, and is already partly removed. By a learned potential, the surface with 2 NMe₂ on its Ga atom and 2 F fewer is metastable by about 1.8 eV.", "r²SCAN+rVV10": -0.44, "HSE06-D3(BJ)": -0.39, "rev-vdW-DF2": -0.38, "RPBE": 0.38, "ωB97M-V": -0.46}, {"member": "GaF₃(01-12) with one added GaF₃ unit", "note": "[Ga with 2 NMe₂] + Ga(NMe₂)₃ → [Ga with 3 NMe₂] + GaF(NMe₂)₂. By a learned potential, the surface with 2 NMe₂ on its Ga atom and 2 F fewer is metastable by about 0.4 eV.", "r²SCAN+rVV10": 0.22, "HSE06-D3(BJ)": 0.15, "rev-vdW-DF2": 0.15, "RPBE": 0.3}, {"member": "GaN(0001), with three F for every four top Ga atoms", "note": "[Ga with 2 NMe₂] + Ga(NMe₂)₃ → [Ga with 3 NMe₂] + GaF(NMe₂)₂. With 2 NMe₂, 6 of the surface's own F have gone to new sites, and that state's energy includes this, on which the methods can differ much. With 3 NMe₂, the Ga atom has moved 4.2 Å from its site, and is already partly removed, with no bond left to the N of the crystal. By a learned potential, the surface with 3 NMe₂ on its Ga atom and 3 F fewer is metastable by about 2.8 eV. Its own record lists a doubt.", "r²SCAN+rVV10": 1.11, "HSE06-D3(BJ)": 0.88, "rev-vdW-DF2": 1.17, "RPBE": 1.54, "ωB97M-V": 0.93}, {"member": "HfF₄(-111)", "note": "[Hf with 3 NMe₂] + Ga(NMe₂)₃ → [Hf with 4 NMe₂] + GaF(NMe₂)₂. By a learned potential, the surface with 3 NMe₂ on its Hf atom and 3 F fewer is metastable by about 0.6 eV. This slab ends otherwise than ZrF₄'s of the same face, with two terminal F on the site for one, so their difference isn't the element's.", "r²SCAN+rVV10": 1.56, "HSE06-D3(BJ)": 1.62, "rev-vdW-DF2": 1.65, "RPBE": 2.53, "ωB97M-V": 1.49}, {"member": "HfF₄(100)", "note": "[Hf with 3 NMe₂] + Ga(NMe₂)₃ → [Hf with 4 NMe₂] + GaF(NMe₂)₂. With 3 NMe₂, the Hf atom has moved 2.7 Å from its site, and is already partly removed. With 4 NMe₂, the Hf atom has moved 2.7 Å from its site, and is already partly removed. By a learned potential, the surface with 3 NMe₂ on its Hf atom and 3 F fewer is metastable by about 0.6 eV.", "r²SCAN+rVV10": 0.47, "HSE06-D3(BJ)": 0.45, "rev-vdW-DF2": 0.5, "RPBE": 0.96, "ωB97M-V": 0.43}, {"member": "HfF₄(100) with one added HfF₄ unit", "note": "[Hf with 3 NMe₂] + Ga(NMe₂)₃ → [Hf with 4 NMe₂] + GaF(NMe₂)₂. It starts from a rebuilt surface, 0.09 eV below the prepared one in r²SCAN+rVV10, in which the Hf atom has 6 F as neighbours. HSE06-D3(BJ), rev-vdW-DF2 and above all RPBE put the prepared surface below the rebuilt one, which shifts their values wherever only one side is rebuilt. With 3 NMe₂, the Hf atom has moved 2.3 Å from its place in the rebuilt surface, and is already partly removed. With 4 NMe₂, the Hf atom has moved 2.8 Å from its place in the rebuilt surface, and is already partly removed.", "r²SCAN+rVV10": 0.67, "HSE06-D3(BJ)": 0.63, "rev-vdW-DF2": 0.67, "ωB97M-V": 0.68}, {"member": "InF₃(01-12)", "note": "[In with 2 NMe₂] + Ga(NMe₂)₃ → [In with 3 NMe₂] + GaF(NMe₂)₂. With 3 NMe₂, the In atom has moved 2.3 Å from its site, and is already partly removed. By a learned potential, the surface with 3 NMe₂ on its In atom and 3 F fewer is metastable by about 1.0 eV.", "HSE06-D3(BJ)": 0.22, "rev-vdW-DF2": -0.09, "RPBE": 0.01, "ωB97M-V": 0.17}, {"member": "LaF₃(0001)", "note": "[La with 2 NMe₂] + Ga(NMe₂)₃ → [La with 3 NMe₂] + GaF(NMe₂)₂. By a learned potential, the surface with 2 NMe₂ on its La atom and 2 F fewer is metastable by about 0.5 eV.", "r²SCAN+rVV10": 1.44, "HSE06-D3(BJ)": 1.37, "rev-vdW-DF2": 1.46, "RPBE": 2.0, "ωB97M-V": 1.47}, {"member": "LiF(100)", "note": "[surface] + Ga(NMe₂)₃ → [Li with 1 NMe₂] + GaF(NMe₂)₂.", "r²SCAN+rVV10": 2.25, "HSE06-D3(BJ)": 2.1, "rev-vdW-DF2": 2.21, "RPBE": 2.25, "ωB97M-V": 2.24}, {"member": "MgF₂(110)", "note": "[Mg with 1 NMe₂] + Ga(NMe₂)₃ → [Mg with 2 NMe₂] + GaF(NMe₂)₂. With 2 NMe₂, the Mg atom has moved 3.4 Å from its site, and is already partly removed. By a learned potential, the surface with 2 NMe₂ on its Mg atom and 2 F fewer is metastable by about 0.8 eV.", "r²SCAN+rVV10": 1.89, "HSE06-D3(BJ)": 1.74, "rev-vdW-DF2": 1.75, "RPBE": 1.71, "ωB97M-V": 1.85}, {"member": "NiF₂(110)", "note": "[Ni with 1 NMe₂] + Ga(NMe₂)₃ → [Ni with 2 NMe₂] + GaF(NMe₂)₂. With 2 NMe₂, the Ni atom has moved 3.2 Å from its site, and is already partly removed. HSE06-D3(BJ), RPBE and rev-vdW-DF2 are less sure here. Its own record lists a doubt.", "r²SCAN+rVV10": 0.73, "HSE06-D3(BJ)": 0.74, "rev-vdW-DF2": 0.25, "RPBE": 0.39}, {"member": "ScF₃(100) at its fivefold site", "note": "[Sc with 2 NMe₂] + Ga(NMe₂)₃ → [Sc with 3 NMe₂] + GaF(NMe₂)₂. With 3 NMe₂, the Sc atom has moved 3.3 Å from its site, and is already partly removed. By a learned potential, the surface with 2 NMe₂ on its Sc atom and 2 F fewer is metastable by about 0.5 eV. Its own record lists a doubt.", "HSE06-D3(BJ)": 0.99, "rev-vdW-DF2": 0.79, "RPBE": 0.92, "ωB97M-V": 0.98}, {"member": "ScF₃(100) at its sixfold site", "note": "[Sc with 2 NMe₂] + Ga(NMe₂)₃ → [Sc with 3 NMe₂] + GaF(NMe₂)₂. With 3 NMe₂, the Sc atom has moved 3.1 Å from its site, and is already partly removed. By a learned potential, the surface with 3 NMe₂ on its Sc atom and 3 F fewer is metastable by about 0.8 eV. Its own record lists a doubt.", "r²SCAN+rVV10": 1.31, "HSE06-D3(BJ)": 1.35, "rev-vdW-DF2": 1.23, "RPBE": 1.53, "ωB97M-V": 1.52}, {"member": "SnF₄(001)", "note": "[Sn with 3 NMe₂] + Ga(NMe₂)₃ → [Sn with 4 NMe₂] + GaF(NMe₂)₂. With 3 NMe₂, the Sn atom has moved 2.1 Å from its site, and is already partly removed. With 4 NMe₂, the Sn atom has moved 3.3 Å from its site, and is already partly removed. By a learned potential, the surface with 3 NMe₂ on its Sn atom and 3 F fewer is metastable by about 1.9 eV.", "r²SCAN+rVV10": 0.08, "HSE06-D3(BJ)": -0.17, "rev-vdW-DF2": 0.05, "RPBE": 0.27}, {"member": "SrF₂(111)", "note": "[Sr with 1 NMe₂] + Ga(NMe₂)₃ → [Sr with 2 NMe₂] + GaF(NMe₂)₂.", "r²SCAN+rVV10": 1.46, "HSE06-D3(BJ)": 1.39, "rev-vdW-DF2": 1.49, "ωB97M-V": 1.48}, {"member": "YF₃(010)", "note": "[Y with 2 NMe₂] + Ga(NMe₂)₃ → [Y with 3 NMe₂] + GaF(NMe₂)₂. By a learned potential, the surface with 3 NMe₂ on its Y atom and 3 F fewer is metastable by about 1.9 eV.", "r²SCAN+rVV10": 2.66, "HSE06-D3(BJ)": 2.63, "rev-vdW-DF2": 2.6, "RPBE": 2.92, "ωB97M-V": 2.75}, {"member": "ZnF₂(110)", "note": "[Zn with 1 NMe₂] + Ga(NMe₂)₃ → [Zn with 2 NMe₂] + GaF(NMe₂)₂. With 2 NMe₂, the Zn atom has moved 3.0 Å from its site, and is already partly removed. By a learned potential, the surface with 2 NMe₂ on its Zn atom and 2 F fewer is metastable by about 1.8 eV.", "r²SCAN+rVV10": 0.29, "HSE06-D3(BJ)": 0.04, "rev-vdW-DF2": -0.05, "RPBE": -0.4, "ωB97M-V": 0.31}, {"member": "amorphous AlF₃", "note": "[Al with 2 NMe₂] + Ga(NMe₂)₃ → [Al with 3 NMe₂] + GaF(NMe₂)₂. With 2 NMe₂, 1 of the surface's own F has gone to a new site, and that state's energy includes this, on which the methods can differ much. With 3 NMe₂, 1 of the surface's own F has gone to a new site, and that state's energy includes this, on which the methods can differ much. Its own record lists a doubt.", "r²SCAN+rVV10": 0.85, "HSE06-D3(BJ)": 0.74, "RPBE": 0.46}, {"member": "amorphous AlOF", "note": "[Al with 2 NMe₂] + Ga(NMe₂)₃ → [Al with 3 NMe₂] + GaF(NMe₂)₂. It starts from a rebuilt surface, 0.21 eV below the prepared one in r²SCAN+rVV10, in which the Al atom has 4 F and 2 O as neighbours. An O and an F have also traded sites about 5 Å from that atom, which gives 0.05 eV of that gain. With 2 NMe₂, 1 of the surface's own O has changed site. That state's energy includes this, on which the methods can differ much. With 3 NMe₂, 1 of the surface's own O has changed site. That state's energy includes this, on which the methods can differ much. With 3 NMe₂, the Al atom has moved 4.8 Å from its place in the rebuilt surface, and is already partly removed. By a learned potential, the surface with 3 NMe₂ on its Al atom and 3 F fewer is metastable by about 1.9 eV. Its own record lists a doubt.", "r²SCAN+rVV10": 2.19, "HSE06-D3(BJ)": 2.04, "rev-vdW-DF2": 2.15, "RPBE": 1.85, "ωB97M-V": 2.2}, {"member": "amorphous Al₂O₃ with 7.2 F per nm²", "note": "[Al with 2 NMe₂] + Ga(NMe₂)₃ → [Al with 3 NMe₂] + GaF(NMe₂)₂. With 2 NMe₂, the Al atom has moved 2.9 Å from its site. With 3 NMe₂, 1 of the surface's own O has changed site. That state's energy includes this, on which the methods can differ much. With 3 NMe₂, the Al atom has moved 4.3 Å from its site, and is already partly removed. The whole face can rebuild to a lower form. Its own record lists a doubt.", "r²SCAN+rVV10": 0.99, "HSE06-D3(BJ)": 0.9, "rev-vdW-DF2": 1.04, "RPBE": 1.43, "ωB97M-V": 0.98}, {"member": "amorphous HfF₄", "note": "[Hf with 3 NMe₂] + Ga(NMe₂)₃ → [Hf with 4 NMe₂] + GaF(NMe₂)₂. With 4 NMe₂, the Hf atom has moved 4.4 Å from its site, and is already partly removed. By a learned potential, the surface with 3 NMe₂ on its Hf atom and 3 F fewer is metastable by about 0.5 eV. Its own record lists a doubt.", "r²SCAN+rVV10": 1.47, "HSE06-D3(BJ)": 1.03, "rev-vdW-DF2": 0.99, "RPBE": -0.13, "ωB97M-V": 1.49}, {"member": "amorphous HfOF₂", "note": "[Hf with 3 NMe₂] + Ga(NMe₂)₃ → [Hf with 4 NMe₂] + GaF(NMe₂)₂. It starts from a rebuilt surface, 0.24 eV below the prepared one in r²SCAN+rVV10, in which the Hf atom has moved 2.1 Å and has 6 F and 1 O as neighbours. With 3 NMe₂, 1 of the surface's own F has gone to a new site, and that state's energy includes this, on which the methods can differ much. With 4 NMe₂, 1 of the surface's own F has gone to a new site, and that state's energy includes this, on which the methods can differ much. Its own record lists a doubt.", "r²SCAN+rVV10": 1.04, "HSE06-D3(BJ)": 1.08, "RPBE": 2.2, "ωB97M-V": 0.98}, {"member": "amorphous HfO₂ with 6.7 F per nm²", "note": "[Hf with 3 NMe₂] + Ga(NMe₂)₃ → [Hf with 4 NMe₂] + GaF(NMe₂)₂. It starts from a rebuilt surface, 0.21 eV below the prepared one in r²SCAN+rVV10, in which the Hf atom has 5 F and 1 O as neighbours. An O and an F beside that atom have traded sites. With 4 NMe₂, 1 of the surface's own O has changed site. That state's energy includes this, on which the methods can differ much. By a learned potential, the surface with 4 NMe₂ on its Hf atom and 4 F fewer is metastable by about 0.8 eV. The whole face can rebuild to a lower form. Its own record lists a doubt.", "r²SCAN+rVV10": 1.75, "HSE06-D3(BJ)": 1.63, "rev-vdW-DF2": 1.52, "RPBE": 1.44, "ωB97M-V": 1.77}, {"member": "amorphous ZrF₄", "note": "[Zr with 3 NMe₂] + Ga(NMe₂)₃ → [Zr with 4 NMe₂] + GaF(NMe₂)₂. With 3 NMe₂, the Zr atom has moved 2.7 Å from its site. With 4 NMe₂, the Zr atom has moved 3.0 Å from its site. By a learned potential, the surface with 3 NMe₂ on its Zr atom and 3 F fewer is metastable by about 0.8 eV. Its own record lists a doubt.", "r²SCAN+rVV10": 0.99, "HSE06-D3(BJ)": 1.14, "ωB97M-V": 0.98}, {"member": "fluorinated anatase TiO₂(101), with 10.3 F per nm²", "note": "[Ti with 3 NMe₂] + Ga(NMe₂)₃ → [Ti with 4 NMe₂] + GaF(NMe₂)₂. With 3 NMe₂, 1 of the surface's own O has changed site. That state's energy includes this, on which the methods can differ much. With 3 NMe₂, the Ti atom has moved 2.7 Å from its site, and is already partly removed. With 4 NMe₂, 1 of the surface's own O has changed site. That state's energy includes this, on which the methods can differ much. With 4 NMe₂, the Ti atom has moved 4.1 Å from its site, and is already partly removed. With 4 NMe₂, a ligand is mainly bonded to a neighbouring Ti atom. By a learned potential, the surface with 3 NMe₂ on its Ti atom and 3 F fewer is metastable by about 0.7 eV. Its own record lists a doubt.", "r²SCAN+rVV10": 0.56, "HSE06-D3(BJ)": 0.49, "rev-vdW-DF2": 0.57, "RPBE": 1.1}, {"member": "fluorinated bixbyite In₂O₃(111), with 3.4 F per nm²", "note": "[In with 2 NMe₂] + Ga(NMe₂)₃ → [In with 3 NMe₂] + GaF(NMe₂)₂. By a learned potential, the surface with 2 NMe₂ on its In atom and 2 F fewer is metastable by about 0.9 eV.", "r²SCAN+rVV10": 0.7, "HSE06-D3(BJ)": 0.64, "rev-vdW-DF2": 0.66, "RPBE": 1.2, "ωB97M-V": 0.7}, {"member": "fluorinated bixbyite Y₂O₃(111), with 3.1 F per nm²", "note": "[Y with 2 NMe₂] + Ga(NMe₂)₃ → [Y with 3 NMe₂] + GaF(NMe₂)₂. By a learned potential, the surface with 3 NMe₂ on its Y atom and 3 F fewer is metastable by about 1.3 eV.", "r²SCAN+rVV10": 1.59, "HSE06-D3(BJ)": 1.58, "rev-vdW-DF2": 1.62, "RPBE": 2.2, "ωB97M-V": 1.57}, {"member": "fluorinated monoclinic HfO₂(-111), with 18.3 F per nm²", "note": "[Hf with 3 NMe₂] + Ga(NMe₂)₃ → [Hf with 4 NMe₂] + GaF(NMe₂)₂. It starts from a rebuilt surface, 1.19 eV below the prepared one in r²SCAN+rVV10, in which the Hf atom has already come out onto the surface, 6.3 Å from its site, and has 6 F as neighbours. An O and an F have also traded sites 8 Å from that atom, which gives 0.2 eV of that gain. With 3 NMe₂, 1 of the surface's own O has changed site. That state's energy includes this, on which the methods can differ much. With 3 NMe₂, the Hf atom has moved 6.2 Å from its place in the rebuilt surface. With 4 NMe₂, 1 of the surface's own O has changed site. That state's energy includes this, on which the methods can differ much. With 4 NMe₂, the Hf atom has moved 6.2 Å from its place in the rebuilt surface. The whole face can rebuild to a lower form. Its own record lists a doubt.", "r²SCAN+rVV10": 0.61, "HSE06-D3(BJ)": 0.57, "rev-vdW-DF2": 0.6, "ωB97M-V": 0.57}, {"member": "fluorinated monoclinic ZrO₂(-111), with 18.0 F per nm²", "note": "[Zr with 3 NMe₂] + Ga(NMe₂)₃ → [Zr with 4 NMe₂] + GaF(NMe₂)₂. It starts from a rebuilt surface, 0.85 eV below the prepared one in r²SCAN+rVV10, in which the Zr atom has already come out onto the surface, 6.4 Å from its site, and has 6 F as neighbours. An O and an F have also traded sites 8 Å from that atom, which gives 0.2 eV of that gain. With 3 NMe₂, 1 of the surface's own O has changed site. That state's energy includes this, on which the methods can differ much. With 3 NMe₂, the Zr atom has moved 6.3 Å from its place in the rebuilt surface. With 4 NMe₂, 1 of the surface's own O has changed site. That state's energy includes this, on which the methods can differ much. With 4 NMe₂, the Zr atom has moved 6.2 Å from its place in the rebuilt surface. The whole face can rebuild to a lower form. Its own record lists a doubt.", "r²SCAN+rVV10": 0.58, "HSE06-D3(BJ)": 0.55, "rev-vdW-DF2": 0.58, "ωB97M-V": 0.57}, {"member": "fluorinated rutile SnO₂(110), with 9.3 F per nm²", "note": "One of its states wasn't found as a sound minimum, though it may have one."}, {"member": "fluorinated wurtzite ZnO(10-10), with 11.9 F per nm²", "note": "[Zn with 1 NMe₂] + Ga(NMe₂)₃ → [Zn with 2 NMe₂] + GaF(NMe₂)₂. With 1 NMe₂, 1 of the surface's own O has changed site. That state's energy includes this, on which the methods can differ much. With 2 NMe₂, 1 of the surface's own O has changed site. That state's energy includes this, on which the methods can differ much. The whole face can rebuild to a lower form.", "r²SCAN+rVV10": -0.41, "HSE06-D3(BJ)": -0.64, "rev-vdW-DF2": -0.68, "ωB97M-V": -0.44}, {"member": "fluorinated α-Al₂O₃(0001), with 10.2 F per nm²", "note": "[Al with 2 NMe₂] + Ga(NMe₂)₃ → [Al with 3 NMe₂] + GaF(NMe₂)₂. It starts from a rebuilt surface, 0.97 eV below the prepared one in r²SCAN+rVV10, in which the Al atom has moved 5.5 Å and has 3 F and 3 O as neighbours. By a learned potential, the surface with 3 NMe₂ on its Al atom and 3 F fewer is metastable by about 0.3 eV. Its own record lists a doubt.", "r²SCAN+rVV10": 0.93, "RPBE": 1.42, "ωB97M-V": 0.8}, {"member": "fluorinated α-Al₂O₃(0001), with 15.3 F per nm²", "note": "[Al with 2 NMe₂] + Ga(NMe₂)₃ → [Al with 3 NMe₂] + GaF(NMe₂)₂. With 2 NMe₂, 1 of the surface's own O has changed site. That state's energy includes this, on which the methods can differ much. With 2 NMe₂, the Al atom has moved 2.7 Å from its site, and is already partly removed. With 3 NMe₂, the Al atom has moved 3.7 Å from its site, and is already partly removed. By a learned potential, the surface with 2 NMe₂ on its Al atom and 2 F fewer is metastable by about 0.4 eV. Its own record lists a doubt.", "r²SCAN+rVV10": 1.47, "HSE06-D3(BJ)": 1.26, "rev-vdW-DF2": 1.27, "RPBE": 1.3, "ωB97M-V": 1.39}, {"member": "fluorinated β-Ga₂O₃(010), with 11.6 F per nm²", "note": "[Ga with 2 NMe₂] + Ga(NMe₂)₃ → [Ga with 3 NMe₂] + GaF(NMe₂)₂. With 3 NMe₂, the Ga atom has moved 4.5 Å from its site, and is already partly removed. By a learned potential, the surface with 2 NMe₂ on its Ga atom and 2 F fewer is metastable by about 0.2 eV. The whole face can rebuild to a lower form.", "HSE06-D3(BJ)": -0.14, "rev-vdW-DF2": -0.01, "RPBE": -0.43}, {"member": "α-AlF₃(01-12) at its fivefold site", "note": "[Al with 2 NMe₂] + Ga(NMe₂)₃ → [Al with 3 NMe₂] + GaF(NMe₂)₂. With 3 NMe₂, the Al atom has moved 3.5 Å from its site, and is already partly removed. By a learned potential, the surface with 2 NMe₂ on its Al atom and 2 F fewer is metastable by about 2.0 eV.", "r²SCAN+rVV10": 0.84, "HSE06-D3(BJ)": 0.57, "ωB97M-V": 0.75}, {"member": "α-AlF₃(01-12) at its sixfold site", "note": "[Al with 2 NMe₂] + Ga(NMe₂)₃ → [Al with 3 NMe₂] + GaF(NMe₂)₂. With 3 NMe₂, the Al atom has moved 3.2 Å from its site, and is already partly removed. By a learned potential, the surface with 2 NMe₂ on its Al atom and 2 F fewer is metastable by about 1.3 eV.", "r²SCAN+rVV10": 0.56, "HSE06-D3(BJ)": 0.32, "rev-vdW-DF2": 0.26, "RPBE": -0.21, "ωB97M-V": 0.47}, {"member": "α-AlF₃(01-12) with one added AlF₃ unit", "note": "[Al with 2 NMe₂] + Ga(NMe₂)₃ → [Al with 3 NMe₂] + GaF(NMe₂)₂. With 2 NMe₂, the Al atom has moved 3.5 Å from its site. With 3 NMe₂, the Al atom has moved 3.4 Å from its site.", "r²SCAN+rVV10": 0.72, "RPBE": 0.79}, {"member": "α-AlF₃(11-20)", "note": "[Al with 2 NMe₂] + Ga(NMe₂)₃ → [Al with 3 NMe₂] + GaF(NMe₂)₂. By a learned potential, the surface with 3 NMe₂ on its Al atom and 3 F fewer is metastable by about 1.1 eV.", "r²SCAN+rVV10": 1.56, "HSE06-D3(BJ)": 1.41, "rev-vdW-DF2": 1.44, "RPBE": 1.5, "ωB97M-V": 1.49}, {"member": "β-PbF₂(111)", "note": "[Pb with 1 NMe₂] + Ga(NMe₂)₃ → [Pb with 2 NMe₂] + GaF(NMe₂)₂. With 2 NMe₂, 2 of the surface's own F have gone to new sites, and that state's energy includes this, on which the methods can differ much. With a first anionic ligand this site rebuilds locally, which in three cases gained only 0.1 to 0.2 eV in r²SCAN+rVV10. The other methods probably differ mostly over that, and not over the exchange. The vacancy rebuilds likewise. The whole face can rebuild to a lower form. Its own record lists a doubt.", "r²SCAN+rVV10": 0.5, "HSE06-D3(BJ)": 0.53, "rev-vdW-DF2": 0.74, "RPBE": 1.16}, {"member": "β-ZrF₄(-111)", "note": "[Zr with 3 NMe₂] + Ga(NMe₂)₃ → [Zr with 4 NMe₂] + GaF(NMe₂)₂. With 3 NMe₂, the Zr atom has moved 2.7 Å from its site, and is already partly removed. With 4 NMe₂, the Zr atom has moved 2.6 Å from its site, and is already partly removed. By a learned potential, the surface with 3 NMe₂ on its Zr atom and 3 F fewer is metastable by about 0.8 eV.", "HSE06-D3(BJ)": 0.44, "rev-vdW-DF2": 0.5, "RPBE": 0.85, "ωB97M-V": 0.61}, {"member": "β-ZrF₄(100)", "note": "[Zr with 3 NMe₂] + Ga(NMe₂)₃ → [Zr with 4 NMe₂] + GaF(NMe₂)₂. With 3 NMe₂, the Zr atom has moved 2.7 Å from its site, and is already partly removed. With 4 NMe₂, the Zr atom has moved 2.7 Å from its site, and is already partly removed. By a learned potential, the surface with 4 NMe₂ on its Zr atom and 4 F fewer is metastable by about 0.2 eV.", "r²SCAN+rVV10": 0.47, "HSE06-D3(BJ)": 0.44, "rev-vdW-DF2": 0.49, "RPBE": 0.91, "ωB97M-V": 0.44}, {"member": "β-ZrF₄(100) with one added ZrF₄ unit", "note": "[Zr with 3 NMe₂] + Ga(NMe₂)₃ → [Zr with 4 NMe₂] + GaF(NMe₂)₂. It starts from a rebuilt surface, 0.06 eV below the prepared one in r²SCAN+rVV10, in which the Zr atom has 6 F as neighbours. HSE06-D3(BJ), rev-vdW-DF2 and above all RPBE put the prepared surface below the rebuilt one, which shifts their values wherever only one side is rebuilt. With 3 NMe₂, the Zr atom has moved 2.3 Å from its place in the rebuilt surface, and is already partly removed. With 4 NMe₂, the Zr atom has moved 2.8 Å from its place in the rebuilt surface, and is already partly removed.", "r²SCAN+rVV10": 0.73, "HSE06-D3(BJ)": 0.66, "rev-vdW-DF2": 0.72, "RPBE": 1.06}]}, {"quantity": "the energy of the whole removal from this site by that reagent, in eV", "methods_and_checks": ["A model of a step in thermal atomic layer etching. Materials and reagents are varied systematically, so this pair needn't be a known or workable etch. Each value is the energy of its equation's right side less the left, so a large positive one is a very unfavourable step. What isn't in square brackets is a gas. Each gas is the one written molecule, though some would condense or form dimers, as those of Al and Ga do strongly. Plane-wave PAW DFT, with no zero-point terms. Learned potentials proposed the structures, r²SCAN+rVV10 converged them, and any other method is a single point on those. RPBE has no dispersion term, so can put a state that dispersion binds, as it does a large adsorbed molecule, far too high. This sort missed our check against the temperatures at which chlorosilanes and TiCl₄ begin to etch fluoride powders, which tests only an order. Over 17 cases, the energy of an atom's whole removal from one flat face in r²SCAN+rVV10 put 28 of 38 like pairs (74%) in the measured order, where the mark was 75% and chance gives 50%. Those cases rest on seven slabs, and no other ligand or sort of surface was tested. With two or more ligands on the atom, one search alone can miss a far lower form. "], "members": [{"member": "BaF₂(111)", "note": "[surface] + 2 Ga(NMe₂)₃ → [vacancy] + Ba(NMe₂)₂ + 2 GaF(NMe₂)₂.", "r²SCAN+rVV10": 7.93, "HSE06-D3(BJ)": 7.78, "rev-vdW-DF2": 7.42, "RPBE": 5.9, "ωB97M-V": 8.27}, {"member": "CaF₂(111)", "note": "[surface] + 2 Ga(NMe₂)₃ → [vacancy] + Ca(NMe₂)₂ + 2 GaF(NMe₂)₂.", "r²SCAN+rVV10": 8.42, "HSE06-D3(BJ)": 8.33, "rev-vdW-DF2": 7.8, "RPBE": 6.28, "ωB97M-V": 8.64}, {"member": "CdF₂(111)", "note": "[surface] + 2 Ga(NMe₂)₃ → [vacancy] + Cd(NMe₂)₂ + 2 GaF(NMe₂)₂.", "r²SCAN+rVV10": 4.64, "HSE06-D3(BJ)": 4.08, "rev-vdW-DF2": 3.59, "RPBE": 2.05, "ωB97M-V": 4.69}, {"member": "GaF₃(01-12) at its fivefold site", "note": "[surface] + 2 Ga(NMe₂)₃ → [vacancy] + 3 GaF(NMe₂)₂. In r²SCAN+rVV10 the vacancy can heal by 1.1 eV.", "r²SCAN+rVV10": 4.06, "HSE06-D3(BJ)": 3.54, "RPBE": 1.44, "ωB97M-V": 3.87}, {"member": "GaF₃(01-12) at its sixfold site", "note": "[surface] + 2 Ga(NMe₂)₃ → [vacancy] + 3 GaF(NMe₂)₂. In r²SCAN+rVV10 the vacancy can heal by 1.0 eV.", "r²SCAN+rVV10": 3.97, "HSE06-D3(BJ)": 3.42, "rev-vdW-DF2": 2.92, "RPBE": 1.21, "ωB97M-V": 3.71}, {"member": "GaF₃(01-12) with one added GaF₃ unit", "note": "[surface] + 2 Ga(NMe₂)₃ → [vacancy] + 3 GaF(NMe₂)₂.", "r²SCAN+rVV10": 2.3, "rev-vdW-DF2": 1.45, "RPBE": 0.1, "ωB97M-V": 2.12}, {"member": "HfF₄(-111)", "note": "[surface] + 4 Ga(NMe₂)₃ → [vacancy] + Hf(NMe₂)₄ + 4 GaF(NMe₂)₂. This slab ends otherwise than ZrF₄'s of the same face, with two terminal F on the site for one, so their difference isn't the element's.", "r²SCAN+rVV10": 4.79, "HSE06-D3(BJ)": 4.57, "rev-vdW-DF2": 4.14, "RPBE": 2.73, "ωB97M-V": 4.88}, {"member": "HfF₄(100)", "note": "[surface] + 4 Ga(NMe₂)₃ → [vacancy] + Hf(NMe₂)₄ + 4 GaF(NMe₂)₂.", "r²SCAN+rVV10": 5.48, "HSE06-D3(BJ)": 5.0, "rev-vdW-DF2": 4.48, "RPBE": 2.37, "ωB97M-V": 5.61}, {"member": "HfF₄(100) with one added HfF₄ unit", "note": "[surface] + 4 Ga(NMe₂)₃ → [vacancy] + Hf(NMe₂)₄ + 4 GaF(NMe₂)₂. It starts from a rebuilt surface, 0.09 eV below the prepared one in r²SCAN+rVV10, in which the Hf atom has 6 F as neighbours. HSE06-D3(BJ), rev-vdW-DF2 and above all RPBE put the prepared surface below the rebuilt one, which shifts their values wherever only one side is rebuilt.", "r²SCAN+rVV10": 4.05, "HSE06-D3(BJ)": 3.38, "rev-vdW-DF2": 3.06, "ωB97M-V": 4.19}, {"member": "InF₃(01-12)", "note": "[surface] + 3 Ga(NMe₂)₃ → [vacancy] + In(NMe₂)₃ + 3 GaF(NMe₂)₂.", "HSE06-D3(BJ)": 3.97, "rev-vdW-DF2": 3.39, "RPBE": 1.88, "ωB97M-V": 4.32}, {"member": "LaF₃(0001)", "note": "[surface] + 3 Ga(NMe₂)₃ → [vacancy] + La(NMe₂)₃ + 3 GaF(NMe₂)₂.", "r²SCAN+rVV10": 8.67, "HSE06-D3(BJ)": 8.17, "rev-vdW-DF2": 7.7, "RPBE": 5.08, "ωB97M-V": 9.05}, {"member": "LiF(100)", "note": "[surface] + Ga(NMe₂)₃ → [vacancy] + Li(NMe₂) + GaF(NMe₂)₂.", "r²SCAN+rVV10": 5.16, "HSE06-D3(BJ)": 5.21, "rev-vdW-DF2": 4.77, "RPBE": 4.02, "ωB97M-V": 5.1}, {"member": "MgF₂(110)", "note": "[surface] + 2 Ga(NMe₂)₃ → [vacancy] + Mg(NMe₂)₂ + 2 GaF(NMe₂)₂. In r²SCAN+rVV10 the vacancy can heal by 1.0 eV.", "r²SCAN+rVV10": 7.65, "HSE06-D3(BJ)": 7.36, "rev-vdW-DF2": 6.85, "RPBE": 5.43, "ωB97M-V": 7.44}, {"member": "NiF₂(110)", "note": "[surface] + 2 Ga(NMe₂)₃ → [vacancy] + Ni(NMe₂)₂ + 2 GaF(NMe₂)₂. The Ni ion's spin changes, on which methods differ much. In r²SCAN+rVV10 the vacancy can heal by 0.9 eV. HSE06-D3(BJ), RPBE and rev-vdW-DF2 are less sure here. Its own record lists a doubt.", "r²SCAN+rVV10": 4.59, "HSE06-D3(BJ)": 4.51, "rev-vdW-DF2": 2.48, "RPBE": 1.1, "ωB97M-V": 5.14}, {"member": "ScF₃(100) at its fivefold site", "note": "[surface] + 3 Ga(NMe₂)₃ → [vacancy] + Sc(NMe₂)₃ + 3 GaF(NMe₂)₂. In r²SCAN+rVV10 the vacancy can heal by 0.5 eV. Its own record lists a doubt.", "r²SCAN+rVV10": 6.93, "HSE06-D3(BJ)": 7.4, "rev-vdW-DF2": 6.65, "RPBE": 6.11, "ωB97M-V": 7.12}, {"member": "ScF₃(100) at its sixfold site", "note": "[surface] + 3 Ga(NMe₂)₃ → [vacancy] + Sc(NMe₂)₃ + 3 GaF(NMe₂)₂. Its own record lists a doubt.", "r²SCAN+rVV10": 6.47, "HSE06-D3(BJ)": 6.95, "rev-vdW-DF2": 6.22, "RPBE": 5.74, "ωB97M-V": 6.63}, {"member": "SnF₄(001)", "note": "[surface] + 4 Ga(NMe₂)₃ → [vacancy] + Sn(NMe₂)₄ + 4 GaF(NMe₂)₂.", "r²SCAN+rVV10": 4.0, "HSE06-D3(BJ)": 3.34, "rev-vdW-DF2": 2.63, "RPBE": 0.77, "ωB97M-V": 3.63}, {"member": "SrF₂(111)", "note": "[surface] + 2 Ga(NMe₂)₃ → [vacancy] + Sr(NMe₂)₂ + 2 GaF(NMe₂)₂.", "r²SCAN+rVV10": 8.71, "HSE06-D3(BJ)": 8.56, "rev-vdW-DF2": 8.14, "RPBE": 6.63, "ωB97M-V": 8.91}, {"member": "YF₃(010)", "note": "[surface] + 3 Ga(NMe₂)₃ → [vacancy] + Y(NMe₂)₃ + 3 GaF(NMe₂)₂.", "r²SCAN+rVV10": 8.72, "HSE06-D3(BJ)": 8.11, "rev-vdW-DF2": 7.76, "RPBE": 5.36, "ωB97M-V": 8.99}, {"member": "ZnF₂(110)", "note": "[surface] + 2 Ga(NMe₂)₃ → [vacancy] + Zn(NMe₂)₂ + 2 GaF(NMe₂)₂. In r²SCAN+rVV10 the vacancy can heal by 0.7 eV.", "r²SCAN+rVV10": 3.8, "HSE06-D3(BJ)": 3.41, "rev-vdW-DF2": 2.85, "RPBE": 1.36, "ωB97M-V": 3.72}, {"member": "amorphous AlF₃", "note": "[surface] + 3 Ga(NMe₂)₃ → [vacancy] + Al(NMe₂)₃ + 3 GaF(NMe₂)₂. Its own record lists a doubt.", "r²SCAN+rVV10": 5.36, "HSE06-D3(BJ)": 4.86, "rev-vdW-DF2": 4.63, "RPBE": 3.09, "ωB97M-V": 5.19}, {"member": "amorphous AlOF", "note": "[surface] + 3 Ga(NMe₂)₃ → [vacancy] + Al(NMe₂)₃ + 3 GaF(NMe₂)₂. It starts from a rebuilt surface, 0.21 eV below the prepared one in r²SCAN+rVV10, in which the Al atom has 4 F and 2 O as neighbours. An O and an F have also traded sites about 5 Å from that atom, which gives 0.05 eV of that gain. Around the vacancy, 1 of the surface's own O has changed site. That state's energy includes this, on which the methods can differ much. In r²SCAN+rVV10 the vacancy can heal by 0.8 eV. Its own record lists a doubt.", "r²SCAN+rVV10": 6.54, "HSE06-D3(BJ)": 6.17, "rev-vdW-DF2": 5.53, "RPBE": 3.45, "ωB97M-V": 6.4}, {"member": "amorphous Al₂O₃ with 7.2 F per nm²", "note": "[surface] + 3 Ga(NMe₂)₃ → [vacancy] + Al(NMe₂)₃ + 3 GaF(NMe₂)₂. The whole face can rebuild to a lower form. Its own record lists a doubt.", "r²SCAN+rVV10": 4.29, "HSE06-D3(BJ)": 4.14, "rev-vdW-DF2": 3.7, "RPBE": 2.41, "ωB97M-V": 4.14}, {"member": "amorphous HfF₄", "note": "[surface] + 4 Ga(NMe₂)₃ → [vacancy] + Hf(NMe₂)₄ + 4 GaF(NMe₂)₂. Its own record lists a doubt.", "r²SCAN+rVV10": 4.83, "HSE06-D3(BJ)": 4.5, "rev-vdW-DF2": 4.02, "RPBE": 2.28, "ωB97M-V": 4.98}, {"member": "amorphous HfOF₂", "note": "[surface] + 4 Ga(NMe₂)₃ → [vacancy] + Hf(NMe₂)₄ + 4 GaF(NMe₂)₂. It starts from a rebuilt surface, 0.24 eV below the prepared one in r²SCAN+rVV10, in which the Hf atom has moved 2.1 Å and has 6 F and 1 O as neighbours. Its own record lists a doubt.", "r²SCAN+rVV10": 5.02, "HSE06-D3(BJ)": 4.42, "rev-vdW-DF2": 4.04, "ωB97M-V": 5.21}, {"member": "amorphous HfO₂ with 6.7 F per nm²", "note": "[surface] + 4 Ga(NMe₂)₃ → [vacancy] + Hf(NMe₂)₄ + 4 GaF(NMe₂)₂. It starts from a rebuilt surface, 0.21 eV below the prepared one in r²SCAN+rVV10, in which the Hf atom has 5 F and 1 O as neighbours. An O and an F beside that atom have traded sites. Around the vacancy, 1 of the surface's own O has changed site. That state's energy includes this, on which the methods can differ much. The whole face can rebuild to a lower form. Its own record lists a doubt.", "r²SCAN+rVV10": 6.36, "HSE06-D3(BJ)": 6.04, "rev-vdW-DF2": 5.42, "RPBE": 3.54, "ωB97M-V": 6.59}, {"member": "amorphous ZrF₄", "note": "[surface] + 4 Ga(NMe₂)₃ → [vacancy] + Zr(NMe₂)₄ + 4 GaF(NMe₂)₂. Its own record lists a doubt.", "r²SCAN+rVV10": 4.95, "HSE06-D3(BJ)": 4.63, "rev-vdW-DF2": 4.33, "ωB97M-V": 5.11}, {"member": "fluorinated anatase TiO₂(101), with 10.3 F per nm²", "note": "[surface] + 4 Ga(NMe₂)₃ → [vacancy] + Ti(NMe₂)₄ + 4 GaF(NMe₂)₂. Around the vacancy, 1 of the surface's own O has changed site. That state's energy includes this, on which the methods can differ much. Its own record lists a doubt.", "r²SCAN+rVV10": 4.73, "HSE06-D3(BJ)": 4.66, "rev-vdW-DF2": 3.95, "RPBE": 2.12, "ωB97M-V": 4.8}, {"member": "fluorinated bixbyite In₂O₃(111), with 3.4 F per nm²", "note": "[surface] + 3 Ga(NMe₂)₃ → [vacancy] + In(NMe₂)₃ + 3 GaF(NMe₂)₂.", "r²SCAN+rVV10": 6.25, "HSE06-D3(BJ)": 5.73, "rev-vdW-DF2": 5.08, "RPBE": 3.27, "ωB97M-V": 6.32}, {"member": "fluorinated bixbyite Y₂O₃(111), with 3.1 F per nm²", "note": "[surface] + 3 Ga(NMe₂)₃ → [vacancy] + Y(NMe₂)₃ + 3 GaF(NMe₂)₂.", "r²SCAN+rVV10": 10.72, "HSE06-D3(BJ)": 10.45, "rev-vdW-DF2": 9.83, "RPBE": 7.69, "ωB97M-V": 11.17}, {"member": "fluorinated monoclinic HfO₂(-111), with 18.3 F per nm²", "note": "[surface] + 4 Ga(NMe₂)₃ → [vacancy] + Hf(NMe₂)₄ + 4 GaF(NMe₂)₂. It starts from a rebuilt surface, 1.19 eV below the prepared one in r²SCAN+rVV10, in which the Hf atom has already come out onto the surface, 6.3 Å from its site, and has 6 F as neighbours. An O and an F have also traded sites 8 Å from that atom, which gives 0.2 eV of that gain. The whole face can rebuild to a lower form. Its own record lists a doubt.", "r²SCAN+rVV10": 4.61, "HSE06-D3(BJ)": 4.36, "rev-vdW-DF2": 3.98, "RPBE": 2.59, "ωB97M-V": 4.79}, {"member": "fluorinated monoclinic ZrO₂(-111), with 18.0 F per nm²", "note": "[surface] + 4 Ga(NMe₂)₃ → [vacancy] + Zr(NMe₂)₄ + 4 GaF(NMe₂)₂. It starts from a rebuilt surface, 0.85 eV below the prepared one in r²SCAN+rVV10, in which the Zr atom has already come out onto the surface, 6.4 Å from its site, and has 6 F as neighbours. An O and an F have also traded sites 8 Å from that atom, which gives 0.2 eV of that gain. The whole face can rebuild to a lower form. Its own record lists a doubt.", "r²SCAN+rVV10": 4.63, "HSE06-D3(BJ)": 4.36, "rev-vdW-DF2": 4.03, "RPBE": 2.58, "ωB97M-V": 4.84}, {"member": "fluorinated rutile SnO₂(110), with 9.3 F per nm²", "note": "[surface] + 4 Ga(NMe₂)₃ → [vacancy] + Sn(NMe₂)₄ + 4 GaF(NMe₂)₂. Its own record lists a doubt.", "r²SCAN+rVV10": 5.4, "HSE06-D3(BJ)": 5.03, "rev-vdW-DF2": 4.05, "RPBE": 1.97, "ωB97M-V": 5.32}, {"member": "fluorinated wurtzite ZnO(10-10), with 11.9 F per nm²", "note": "[surface] + 2 Ga(NMe₂)₃ → [vacancy] + Zn(NMe₂)₂ + 2 GaF(NMe₂)₂. Around the vacancy, 1 of the surface's own O has changed site. That state's energy includes this, on which the methods can differ much. The whole face can rebuild to a lower form.", "r²SCAN+rVV10": 2.53, "HSE06-D3(BJ)": 2.41, "rev-vdW-DF2": 1.97, "RPBE": 0.94, "ωB97M-V": 2.54}, {"member": "fluorinated α-Al₂O₃(0001), with 10.2 F per nm²", "note": "[surface] + 3 Ga(NMe₂)₃ → [vacancy] + Al(NMe₂)₃ + 3 GaF(NMe₂)₂. It starts from a rebuilt surface, 0.97 eV below the prepared one in r²SCAN+rVV10, in which the Al atom has moved 5.5 Å and has 3 F and 3 O as neighbours. Its own record lists a doubt.", "r²SCAN+rVV10": 5.43, "HSE06-D3(BJ)": 5.22, "rev-vdW-DF2": 4.83, "RPBE": 3.52, "ωB97M-V": 5.29}, {"member": "fluorinated α-Al₂O₃(0001), with 15.3 F per nm²", "note": "[surface] + 3 Ga(NMe₂)₃ → [vacancy] + Al(NMe₂)₃ + 3 GaF(NMe₂)₂. Its own record lists a doubt.", "r²SCAN+rVV10": 5.83, "HSE06-D3(BJ)": 5.53, "rev-vdW-DF2": 4.95, "RPBE": 3.1, "ωB97M-V": 5.66}, {"member": "fluorinated β-Ga₂O₃(010), with 11.6 F per nm²", "note": "[surface] + 2 Ga(NMe₂)₃ → [vacancy] + 3 GaF(NMe₂)₂. In r²SCAN+rVV10 the vacancy can heal by 1.2 eV. The whole face can rebuild to a lower form.", "r²SCAN+rVV10": 4.27, "HSE06-D3(BJ)": 3.66, "rev-vdW-DF2": 3.28, "RPBE": 1.37, "ωB97M-V": 4.23}, {"member": "α-AlF₃(01-12) at its fivefold site", "note": "[surface] + 3 Ga(NMe₂)₃ → [vacancy] + Al(NMe₂)₃ + 3 GaF(NMe₂)₂. In r²SCAN+rVV10 the vacancy can heal by 0.7 eV.", "r²SCAN+rVV10": 6.67, "HSE06-D3(BJ)": 6.16, "rev-vdW-DF2": 5.7, "RPBE": 3.89, "ωB97M-V": 6.45}, {"member": "α-AlF₃(01-12) at its sixfold site", "note": "[surface] + 3 Ga(NMe₂)₃ → [vacancy] + Al(NMe₂)₃ + 3 GaF(NMe₂)₂. In r²SCAN+rVV10 the vacancy can heal by 0.8 eV.", "r²SCAN+rVV10": 6.73, "HSE06-D3(BJ)": 6.23, "rev-vdW-DF2": 5.76, "RPBE": 3.98, "ωB97M-V": 6.51}, {"member": "α-AlF₃(01-12) with one added AlF₃ unit", "note": "[surface] + 3 Ga(NMe₂)₃ → [vacancy] + Al(NMe₂)₃ + 3 GaF(NMe₂)₂.", "r²SCAN+rVV10": 4.48, "HSE06-D3(BJ)": 4.12, "rev-vdW-DF2": 3.8, "RPBE": 2.47, "ωB97M-V": 4.3}, {"member": "α-AlF₃(11-20)", "note": "[surface] + 3 Ga(NMe₂)₃ → [vacancy] + Al(NMe₂)₃ + 3 GaF(NMe₂)₂. In r²SCAN+rVV10 the vacancy can heal by 0.9 eV.", "r²SCAN+rVV10": 5.25, "HSE06-D3(BJ)": 4.84, "rev-vdW-DF2": 4.47, "RPBE": 2.89, "ωB97M-V": 5.04}, {"member": "β-PbF₂(111)", "note": "[surface] + 2 Ga(NMe₂)₃ → [vacancy] + Pb(NMe₂)₂ + 2 GaF(NMe₂)₂. With a first anionic ligand this site rebuilds locally, which in three cases gained only 0.1 to 0.2 eV in r²SCAN+rVV10. The other methods probably differ mostly over that, and not over the exchange. The vacancy rebuilds likewise. The whole face can rebuild to a lower form. Its own record lists a doubt.", "r²SCAN+rVV10": 3.11, "HSE06-D3(BJ)": 3.47, "rev-vdW-DF2": 3.58, "RPBE": 3.09, "ωB97M-V": 3.29}, {"member": "β-ZrF₄(-111)", "note": "[surface] + 4 Ga(NMe₂)₃ → [vacancy] + Zr(NMe₂)₄ + 4 GaF(NMe₂)₂.", "r²SCAN+rVV10": 4.72, "HSE06-D3(BJ)": 4.31, "rev-vdW-DF2": 3.96, "RPBE": 2.21, "ωB97M-V": 4.88}, {"member": "β-ZrF₄(100)", "note": "[surface] + 4 Ga(NMe₂)₃ → [vacancy] + Zr(NMe₂)₄ + 4 GaF(NMe₂)₂.", "r²SCAN+rVV10": 5.42, "HSE06-D3(BJ)": 5.0, "rev-vdW-DF2": 4.5, "RPBE": 2.34, "ωB97M-V": 5.63}, {"member": "β-ZrF₄(100) with one added ZrF₄ unit", "note": "[surface] + 4 Ga(NMe₂)₃ → [vacancy] + Zr(NMe₂)₄ + 4 GaF(NMe₂)₂. It starts from a rebuilt surface, 0.06 eV below the prepared one in r²SCAN+rVV10, in which the Zr atom has 6 F as neighbours. HSE06-D3(BJ), rev-vdW-DF2 and above all RPBE put the prepared surface below the rebuilt one, which shifts their values wherever only one side is rebuilt.", "r²SCAN+rVV10": 4.07, "HSE06-D3(BJ)": 3.43, "rev-vdW-DF2": 3.15, "ωB97M-V": 4.25}]}]}